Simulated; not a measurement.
{"series": "Protons in whole cells of amorphous indium oxides in which a sixth of the In is replaced", "what_changes": "the cation that replaces it, with the O that keeps every cation fully oxidised, and the cells' size and rate of cooling where the members' names differ in them. Size alone can do as much as a cation, since In-rich cells of 60 metal atoms quenched 2 to 3% denser than those of 72. Films of In, Ga and Zn alone, but for In₂O₃ in its smaller cells, were quenched by another version of the learned potential", "about": "These values are gathered from the members' own records, and the series may have further members that aren't given here. A pair of members is compared in the methods that have both. The methods disagree on it if two put it in opposite orders, each by more than any stated margin, and it's otherwise too close to tell if one is within that margin. Signs are counted likewise. A percentage is null where the mean size is within the margin. Agreement between methods doesn't show that they're right.", "quantities": [{"quantity": "the mean over cells of the level (+1/−1) between a cell's lowest forms, with H⁻ alone at −1, from the conduction edge, in eV", "methods_and_checks": [{"for": ["In₂O₃, in cells of 150 atoms, cooled at 30 K/ps", "In:Mg = 5:1, in cells of 145 atoms, cooled at 30 K/ps", "In:Si = 5:1, in cells of 155 atoms, cooled at 30 K/ps", "In:Ge = 5:1, in cells of 155 atoms, cooled at 30 K/ps", "In:Sn = 5:1, in cells of 155 atoms, cooled at 30 K/ps", "In:Hf = 5:1, in cells of 155 atoms, cooled at 30 K/ps"], "about": "Plane-wave PAW DFT, in periodic amorphous cells of 52 to 72 metal atoms that a learned potential quenched and r²SCAN relaxed. r²SCAN found the structures, and the hybrids are single points there. DD-PBE0 has 1/ε∞ of exact exchange, and HISS is a double range-separated hybrid. \"HSE06, relaxed\" is no single point, but has each structure converged again in HSE06. The hybrids ran only at each cell's weightiest sites and saddles, of which there are mostly 10 to 25. The film wasn't annealed about the proton. At −1, H may be H⁻ on metal, or a hydroxyl beside two electrons that metals trap, which in In–Ga–Zn oxides is usually the lower. The methods share their cells, so they can agree on a difference that is only the cells' scatter, and the margin is only about one standard error of a difference. A formation energy has the Fermi level at the same method's conduction edge, with the atoms at rest, counts O from ½O₂ and H from ½H₂, and has Kumagai and Oba's correction for a charge's images, as the mean over the cell's converged structures at that charge. The level is the Fermi level at which the lowest forms that were found at the two charges tie, wherever they lie in the cell. It's counted from that edge, so one in the gap is negative. Nothing that this method gives for defects in this film has been checked against measurements. Against six measured amorphous oxides with Sn or Mg, HSE06's gaps were on average 31% too narrow, and HISS's and DD-PBE0's 12 and 15% off (root mean squares). What follows is of the same method in oxides of In, Ga and Zn alone. We found no measured thermodynamic level or formation energy of this defect in an amorphous film, so those and their trends with composition are unchecked. r²SCAN and HSE06 make H a shallow donor in crystalline ZnO, In₂O₃ and β-Ga₂O₃, as H or muonium is observed to be, while DD-PBE0 and HISS put its (+1/−1) level 0.3 eV under β-Ga₂O₃'s conduction edge. In dense amorphous InGaZnO₄ each method makes the lowest H⁺ stabler than the lowest H⁻ up to the conduction edge, in all eight cells, and in HSE06 no neutral atom was stable at any of 58 sites, as measured carriers and muons imply. A hydroxyl beside two trapped electrons, which was searched after that check, is stabler than the cell's lowest H⁺ at the edge in one of them in DD-PBE0 and HISS, and in none in r²SCAN or HSE06. With no bar set, H⁻'s filled level there (at the 50 or so sites where it stood out from the valence band) was on average 27% shallower in HSE06 than a measured state that grows with H but may be OH's, and 3 to 6% deeper in HISS and DD-PBE0. Five of hydrogen's harmonic wavenumbers in crystalline ZnO and In₂O₃ were 5.3% from measured ones in r²SCAN (root mean square, with the stretches' anharmonicity taken out), which just misses our bar of 5%. HSE06's gap of amorphous InGaZnO₄ is 21% under measured ones, and DD-PBE0's and HISS's are 8 to 9% over."}, {"for": ["In:Zn = 5:1, in cells of 174 atoms, cooled at 30 K/ps"], "about": "Plane-wave PAW DFT, in periodic amorphous cells of about 72 metal atoms that a learned potential quenched and r²SCAN relaxed. r²SCAN found the structures, and the hybrids are single points there. DD-PBE0 has 1/ε∞ of exact exchange, and HISS is a double range-separated hybrid. \"HSE06, relaxed\" is no single point, but has each structure converged again in HSE06. The hybrids ran only at each cell's weightiest sites and saddles, of which there are mostly 10 to 25. The film wasn't annealed about the proton. At −1, H may be H⁻ on metal, or a hydroxyl beside two electrons that metals trap, which in In–Ga–Zn oxides is usually the lower. The methods share their cells, so they can agree on a difference that is only the cells' scatter, and the margin is only about one standard error of a difference. A formation energy has the Fermi level at the same method's conduction edge, with the atoms at rest, counts O from ½O₂ and H from ½H₂, and has Kumagai and Oba's correction for a charge's images, as the mean over the cell's converged structures at that charge. The level is the Fermi level at which the lowest forms that were found at the two charges tie, wherever they lie in the cell. It's counted from that edge, so one in the gap is negative. We found no measured thermodynamic level or formation energy of this defect in an amorphous film, so those and their trends with composition are unchecked. r²SCAN and HSE06 make H a shallow donor in crystalline ZnO, In₂O₃ and β-Ga₂O₃, as H or muonium is observed to be, while DD-PBE0 and HISS put its (+1/−1) level 0.3 eV under β-Ga₂O₃'s conduction edge. In dense amorphous InGaZnO₄ each method makes the lowest H⁺ stabler than the lowest H⁻ up to the conduction edge, in all eight cells, and in HSE06 no neutral atom was stable at any of 58 sites, as measured carriers and muons imply. A hydroxyl beside two trapped electrons, which was searched after that check, is stabler than the cell's lowest H⁺ at the edge in one of them in DD-PBE0 and HISS, and in none in r²SCAN or HSE06. With no bar set, H⁻'s filled level there (at the 50 or so sites where it stood out from the valence band) was on average 27% shallower in HSE06 than a measured state that grows with H but may be OH's, and 3 to 6% deeper in HISS and DD-PBE0. Five of hydrogen's harmonic wavenumbers in crystalline ZnO and In₂O₃ were 5.3% from measured ones in r²SCAN (root mean square, with the stretches' anharmonicity taken out), which just misses our bar of 5%. HSE06's gap of amorphous InGaZnO₄ is 21% under measured ones, and DD-PBE0's and HISS's are 8 to 9% over."}, {"for": ["In:Ti = 5:1, in cells of 155 atoms, cooled at 30 K/ps"], "about": "Plane-wave PAW DFT, in periodic amorphous cells of 52 to 72 metal atoms that a learned potential quenched and r²SCAN relaxed. r²SCAN found the structures, and the hybrids are single points there. DD-PBE0 has 1/ε∞ of exact exchange, and HISS is a double range-separated hybrid. \"HSE06, relaxed\" is no single point, but has each structure converged again in HSE06. The hybrids ran only at each cell's weightiest sites and saddles, of which there are mostly 10 to 25. The film wasn't annealed about the proton. At −1, H may be H⁻ on metal, or a hydroxyl beside two electrons that metals trap, which in In–Ga–Zn oxides is usually the lower. No search was made for single electrons on one or two Ti ions, which r²SCAN may not hold. The methods share their cells, so they can agree on a difference that is only the cells' scatter, and the margin is only about one standard error of a difference. A formation energy has the Fermi level at the same method's conduction edge, with the atoms at rest, counts O from ½O₂ and H from ½H₂, and has Kumagai and Oba's correction for a charge's images, as the mean over the cell's converged structures at that charge. The level is the Fermi level at which the lowest forms that were found at the two charges tie, wherever they lie in the cell. It's counted from that edge, so one in the gap is negative. Nothing that this method gives for defects in this film has been checked against measurements. Against six measured amorphous oxides with Sn or Mg, HSE06's gaps were on average 31% too narrow, and HISS's and DD-PBE0's 12 and 15% off (root mean squares). What follows is of the same method in oxides of In, Ga and Zn alone. We found no measured thermodynamic level or formation energy of this defect in an amorphous film, so those and their trends with composition are unchecked. r²SCAN and HSE06 make H a shallow donor in crystalline ZnO, In₂O₃ and β-Ga₂O₃, as H or muonium is observed to be, while DD-PBE0 and HISS put its (+1/−1) level 0.3 eV under β-Ga₂O₃'s conduction edge. In dense amorphous InGaZnO₄ each method makes the lowest H⁺ stabler than the lowest H⁻ up to the conduction edge, in all eight cells, and in HSE06 no neutral atom was stable at any of 58 sites, as measured carriers and muons imply. A hydroxyl beside two trapped electrons, which was searched after that check, is stabler than the cell's lowest H⁺ at the edge in one of them in DD-PBE0 and HISS, and in none in r²SCAN or HSE06. With no bar set, H⁻'s filled level there (at the 50 or so sites where it stood out from the valence band) was on average 27% shallower in HSE06 than a measured state that grows with H but may be OH's, and 3 to 6% deeper in HISS and DD-PBE0. Five of hydrogen's harmonic wavenumbers in crystalline ZnO and In₂O₃ were 5.3% from measured ones in r²SCAN (root mean square, with the stretches' anharmonicity taken out), which just misses our bar of 5%. HSE06's gap of amorphous InGaZnO₄ is 21% under measured ones, and DD-PBE0's and HISS's are 8 to 9% over."}, {"for": ["In:W = 5:1, in cells of 165 atoms, cooled at 30 K/ps"], "about": "Plane-wave PAW DFT, in periodic amorphous cells of 52 to 72 metal atoms that a learned potential quenched and r²SCAN relaxed. r²SCAN found the structures, and the hybrids are single points there. DD-PBE0 has 1/ε∞ of exact exchange, and HISS is a double range-separated hybrid. \"HSE06, relaxed\" is no single point, but has each structure converged again in HSE06. The hybrids ran only at each cell's weightiest sites and saddles, of which there are mostly 10 to 25. The film wasn't annealed about the proton. At −1, H may be H⁻ on metal, or a hydroxyl beside two electrons that metals trap, which in In–Ga–Zn oxides is usually the lower. No search was made for single electrons on one or two W ions, which r²SCAN may not hold. The methods share their cells, so they can agree on a difference that is only the cells' scatter, and the margin is only about one standard error of a difference. A formation energy has the Fermi level at the same method's conduction edge, with the atoms at rest, counts O from ½O₂ and H from ½H₂, and has Kumagai and Oba's correction for a charge's images, as the mean over the cell's converged structures at that charge. The level is the Fermi level at which the lowest forms that were found at the two charges tie, wherever they lie in the cell. It's counted from that edge, so one in the gap is negative. Nothing that this method gives for defects in this film has been checked against measurements. Against six measured amorphous oxides with Sn or Mg, HSE06's gaps were on average 31% too narrow, and HISS's and DD-PBE0's 12 and 15% off (root mean squares). What follows is of the same method in oxides of In, Ga and Zn alone. We found no measured thermodynamic level or formation energy of this defect in an amorphous film, so those and their trends with composition are unchecked. r²SCAN and HSE06 make H a shallow donor in crystalline ZnO, In₂O₃ and β-Ga₂O₃, as H or muonium is observed to be, while DD-PBE0 and HISS put its (+1/−1) level 0.3 eV under β-Ga₂O₃'s conduction edge. In dense amorphous InGaZnO₄ each method makes the lowest H⁺ stabler than the lowest H⁻ up to the conduction edge, in all eight cells, and in HSE06 no neutral atom was stable at any of 58 sites, as measured carriers and muons imply. A hydroxyl beside two trapped electrons, which was searched after that check, is stabler than the cell's lowest H⁺ at the edge in one of them in DD-PBE0 and HISS, and in none in r²SCAN or HSE06. With no bar set, H⁻'s filled level there (at the 50 or so sites where it stood out from the valence band) was on average 27% shallower in HSE06 than a measured state that grows with H but may be OH's, and 3 to 6% deeper in HISS and DD-PBE0. Five of hydrogen's harmonic wavenumbers in crystalline ZnO and In₂O₃ were 5.3% from measured ones in r²SCAN (root mean square, with the stretches' anharmonicity taken out), which just misses our bar of 5%. HSE06's gap of amorphous InGaZnO₄ is 21% under measured ones, and DD-PBE0's and HISS's are 8 to 9% over."}], "members": [{"member": "In₂O₃, in cells of 150 atoms, cooled at 30 K/ps", "note": "6 cells have it, and the standard error is about 0.03.", "r²SCAN": 1.61, "HSE06": 1.52, "DD-PBE0": 1.26, "HISS": 1.13, "HSE06, relaxed": 1.48}, {"member": "In:Mg = 5:1, in cells of 145 atoms, cooled at 30 K/ps", "note": "6 cells have it, and the standard error is about 0.04.", "r²SCAN": 1.37, "HSE06": 1.29, "DD-PBE0": 0.97, "HISS": 0.95, "HSE06, relaxed": 1.24}, {"member": "In:Zn = 5:1, in cells of 174 atoms, cooled at 30 K/ps", "note": "7 cells have it, and the standard error is about 0.03.", "r²SCAN": 1.42, "HSE06": 1.31, "DD-PBE0": 1.03, "HISS": 0.95, "HSE06, relaxed": 1.26}, {"member": "In:Si = 5:1, in cells of 155 atoms, cooled at 30 K/ps", "note": "6 cells have it, and the standard error is about 0.06.", "r²SCAN": 1.12, "HSE06": 1.01, "DD-PBE0": 0.61, "HISS": 0.66, "HSE06, relaxed": 0.97}, {"member": "In:Ge = 5:1, in cells of 155 atoms, cooled at 30 K/ps", "note": "6 cells have it, and the standard error is about 0.06.", "r²SCAN": 1.37, "HSE06": 1.23, "DD-PBE0": 0.89, "HSE06, relaxed": 1.19}, {"member": "In:Sn = 5:1, in cells of 155 atoms, cooled at 30 K/ps", "note": "6 cells have it, and the standard error is about 0.05.", "r²SCAN": 1.58, "HSE06": 1.47, "DD-PBE0": 1.19, "HISS": 1.07, "HSE06, relaxed": 1.42}, {"member": "In:Ti = 5:1, in cells of 155 atoms, cooled at 30 K/ps", "note": "6 cells have it, and the standard error is about 0.04.", "r²SCAN": 1.02, "HSE06": 0.91, "DD-PBE0": 0.62, "HISS": 0.57, "HSE06, relaxed": 0.86}, {"member": "In:Hf = 5:1, in cells of 155 atoms, cooled at 30 K/ps", "note": "6 cells have it, and the standard error is about 0.06.", "r²SCAN": 1.05, "HSE06": 0.95, "DD-PBE0": 0.65, "HISS": 0.6, "HSE06, relaxed": 0.9}, {"member": "In:W = 5:1, in cells of 165 atoms, cooled at 30 K/ps", "note": "6 cells have it, and the standard error is about 0.04.", "r²SCAN": 0.81, "HSE06": 0.68, "DD-PBE0": 0.32, "HISS": 0.36, "HSE06, relaxed": 0.64}]}, {"quantity": "the mean over cells of the level (+1/−1) between a cell's lowest forms, with the lower of H⁻ and a hydroxyl beside two trapped electrons, from the conduction edge, in eV", "methods_and_checks": [{"for": ["In₂O₃, in cells of 150 atoms, cooled at 30 K/ps", "In:Mg = 5:1, in cells of 145 atoms, cooled at 30 K/ps", "In:Si = 5:1, in cells of 155 atoms, cooled at 30 K/ps", "In:Ge = 5:1, in cells of 155 atoms, cooled at 30 K/ps", "In:Sn = 5:1, in cells of 155 atoms, cooled at 30 K/ps", "In:Hf = 5:1, in cells of 155 atoms, cooled at 30 K/ps"], "about": "Plane-wave PAW DFT, in periodic amorphous cells of 52 to 72 metal atoms that a learned potential quenched and r²SCAN relaxed. r²SCAN found the structures, and the hybrids are single points there. DD-PBE0 has 1/ε∞ of exact exchange, and HISS is a double range-separated hybrid. \"HSE06, relaxed\" is no single point, but has each structure converged again in HSE06. The hybrids ran only at each cell's weightiest sites and saddles, of which there are mostly 10 to 25. The film wasn't annealed about the proton. At −1, H may be H⁻ on metal, or a hydroxyl beside two electrons that metals trap, which in In–Ga–Zn oxides is usually the lower. The methods share their cells, so they can agree on a difference that is only the cells' scatter, and the margin is only about one standard error of a difference. A formation energy has the Fermi level at the same method's conduction edge, with the atoms at rest, counts O from ½O₂ and H from ½H₂, and has Kumagai and Oba's correction for a charge's images, as the mean over the cell's converged structures at that charge. The level is the Fermi level at which the lowest forms that were found at the two charges tie, wherever they lie in the cell. It's counted from that edge, so one in the gap is negative. At −1, H was also searched throughout the cell as a hydroxyl beside two electrons that metals trap, mostly by drawing two metals together as the O between them made way, or by making room for a lone pair on any Sn, Sb or Ge. That search was at (¼, ¼, ¼), and passed over any form whose undoing left the glass itself lower. Each such form has its own correction for images. It had no hops, so how fast it arises is unknown. Nothing that this method gives for defects in this film has been checked against measurements. Against six measured amorphous oxides with Sn or Mg, HSE06's gaps were on average 31% too narrow, and HISS's and DD-PBE0's 12 and 15% off (root mean squares). What follows is of the same method in oxides of In, Ga and Zn alone. We found no measured thermodynamic level or formation energy of this defect in an amorphous film, so those and their trends with composition are unchecked. r²SCAN and HSE06 make H a shallow donor in crystalline ZnO, In₂O₃ and β-Ga₂O₃, as H or muonium is observed to be, while DD-PBE0 and HISS put its (+1/−1) level 0.3 eV under β-Ga₂O₃'s conduction edge. In dense amorphous InGaZnO₄ each method makes the lowest H⁺ stabler than the lowest H⁻ up to the conduction edge, in all eight cells, and in HSE06 no neutral atom was stable at any of 58 sites, as measured carriers and muons imply. A hydroxyl beside two trapped electrons, which was searched after that check, is stabler than the cell's lowest H⁺ at the edge in one of them in DD-PBE0 and HISS, and in none in r²SCAN or HSE06. With no bar set, H⁻'s filled level there (at the 50 or so sites where it stood out from the valence band) was on average 27% shallower in HSE06 than a measured state that grows with H but may be OH's, and 3 to 6% deeper in HISS and DD-PBE0. Five of hydrogen's harmonic wavenumbers in crystalline ZnO and In₂O₃ were 5.3% from measured ones in r²SCAN (root mean square, with the stretches' anharmonicity taken out), which just misses our bar of 5%. HSE06's gap of amorphous InGaZnO₄ is 21% under measured ones, and DD-PBE0's and HISS's are 8 to 9% over."}, {"for": ["In:Zn = 5:1, in cells of 174 atoms, cooled at 30 K/ps"], "about": "Plane-wave PAW DFT, in periodic amorphous cells of about 72 metal atoms that a learned potential quenched and r²SCAN relaxed. r²SCAN found the structures, and the hybrids are single points there. DD-PBE0 has 1/ε∞ of exact exchange, and HISS is a double range-separated hybrid. \"HSE06, relaxed\" is no single point, but has each structure converged again in HSE06. The hybrids ran only at each cell's weightiest sites and saddles, of which there are mostly 10 to 25. The film wasn't annealed about the proton. At −1, H may be H⁻ on metal, or a hydroxyl beside two electrons that metals trap, which in In–Ga–Zn oxides is usually the lower. The methods share their cells, so they can agree on a difference that is only the cells' scatter, and the margin is only about one standard error of a difference. A formation energy has the Fermi level at the same method's conduction edge, with the atoms at rest, counts O from ½O₂ and H from ½H₂, and has Kumagai and Oba's correction for a charge's images, as the mean over the cell's converged structures at that charge. The level is the Fermi level at which the lowest forms that were found at the two charges tie, wherever they lie in the cell. It's counted from that edge, so one in the gap is negative. At −1, H was also searched throughout the cell as a hydroxyl beside two electrons that metals trap, mostly by drawing two metals together as the O between them made way. That search was at (¼, ¼, ¼), and passed over any form whose undoing left the glass itself lower. Each such form has its own correction for images. It had no hops, so how fast it arises is unknown. We found no measured thermodynamic level or formation energy of this defect in an amorphous film, so those and their trends with composition are unchecked. r²SCAN and HSE06 make H a shallow donor in crystalline ZnO, In₂O₃ and β-Ga₂O₃, as H or muonium is observed to be, while DD-PBE0 and HISS put its (+1/−1) level 0.3 eV under β-Ga₂O₃'s conduction edge. In dense amorphous InGaZnO₄ each method makes the lowest H⁺ stabler than the lowest H⁻ up to the conduction edge, in all eight cells, and in HSE06 no neutral atom was stable at any of 58 sites, as measured carriers and muons imply. A hydroxyl beside two trapped electrons, which was searched after that check, is stabler than the cell's lowest H⁺ at the edge in one of them in DD-PBE0 and HISS, and in none in r²SCAN or HSE06. With no bar set, H⁻'s filled level there (at the 50 or so sites where it stood out from the valence band) was on average 27% shallower in HSE06 than a measured state that grows with H but may be OH's, and 3 to 6% deeper in HISS and DD-PBE0. Five of hydrogen's harmonic wavenumbers in crystalline ZnO and In₂O₃ were 5.3% from measured ones in r²SCAN (root mean square, with the stretches' anharmonicity taken out), which just misses our bar of 5%. HSE06's gap of amorphous InGaZnO₄ is 21% under measured ones, and DD-PBE0's and HISS's are 8 to 9% over."}, {"for": ["In:Ti = 5:1, in cells of 155 atoms, cooled at 30 K/ps"], "about": "Plane-wave PAW DFT, in periodic amorphous cells of 52 to 72 metal atoms that a learned potential quenched and r²SCAN relaxed. r²SCAN found the structures, and the hybrids are single points there. DD-PBE0 has 1/ε∞ of exact exchange, and HISS is a double range-separated hybrid. \"HSE06, relaxed\" is no single point, but has each structure converged again in HSE06. The hybrids ran only at each cell's weightiest sites and saddles, of which there are mostly 10 to 25. The film wasn't annealed about the proton. At −1, H may be H⁻ on metal, or a hydroxyl beside two electrons that metals trap, which in In–Ga–Zn oxides is usually the lower. No search was made for single electrons on one or two Ti ions, which r²SCAN may not hold. The methods share their cells, so they can agree on a difference that is only the cells' scatter, and the margin is only about one standard error of a difference. A formation energy has the Fermi level at the same method's conduction edge, with the atoms at rest, counts O from ½O₂ and H from ½H₂, and has Kumagai and Oba's correction for a charge's images, as the mean over the cell's converged structures at that charge. The level is the Fermi level at which the lowest forms that were found at the two charges tie, wherever they lie in the cell. It's counted from that edge, so one in the gap is negative. At −1, H was also searched throughout the cell as a hydroxyl beside two electrons that metals trap, mostly by drawing two metals together as the O between them made way, or by making room for a lone pair on any Sn, Sb or Ge. That search was at (¼, ¼, ¼), and passed over any form whose undoing left the glass itself lower. Each such form has its own correction for images. It had no hops, so how fast it arises is unknown. Nothing that this method gives for defects in this film has been checked against measurements. Against six measured amorphous oxides with Sn or Mg, HSE06's gaps were on average 31% too narrow, and HISS's and DD-PBE0's 12 and 15% off (root mean squares). What follows is of the same method in oxides of In, Ga and Zn alone. We found no measured thermodynamic level or formation energy of this defect in an amorphous film, so those and their trends with composition are unchecked. r²SCAN and HSE06 make H a shallow donor in crystalline ZnO, In₂O₃ and β-Ga₂O₃, as H or muonium is observed to be, while DD-PBE0 and HISS put its (+1/−1) level 0.3 eV under β-Ga₂O₃'s conduction edge. In dense amorphous InGaZnO₄ each method makes the lowest H⁺ stabler than the lowest H⁻ up to the conduction edge, in all eight cells, and in HSE06 no neutral atom was stable at any of 58 sites, as measured carriers and muons imply. A hydroxyl beside two trapped electrons, which was searched after that check, is stabler than the cell's lowest H⁺ at the edge in one of them in DD-PBE0 and HISS, and in none in r²SCAN or HSE06. With no bar set, H⁻'s filled level there (at the 50 or so sites where it stood out from the valence band) was on average 27% shallower in HSE06 than a measured state that grows with H but may be OH's, and 3 to 6% deeper in HISS and DD-PBE0. Five of hydrogen's harmonic wavenumbers in crystalline ZnO and In₂O₃ were 5.3% from measured ones in r²SCAN (root mean square, with the stretches' anharmonicity taken out), which just misses our bar of 5%. HSE06's gap of amorphous InGaZnO₄ is 21% under measured ones, and DD-PBE0's and HISS's are 8 to 9% over."}, {"for": ["In:W = 5:1, in cells of 165 atoms, cooled at 30 K/ps"], "about": "Plane-wave PAW DFT, in periodic amorphous cells of 52 to 72 metal atoms that a learned potential quenched and r²SCAN relaxed. r²SCAN found the structures, and the hybrids are single points there. DD-PBE0 has 1/ε∞ of exact exchange, and HISS is a double range-separated hybrid. \"HSE06, relaxed\" is no single point, but has each structure converged again in HSE06. The hybrids ran only at each cell's weightiest sites and saddles, of which there are mostly 10 to 25. The film wasn't annealed about the proton. At −1, H may be H⁻ on metal, or a hydroxyl beside two electrons that metals trap, which in In–Ga–Zn oxides is usually the lower. No search was made for single electrons on one or two W ions, which r²SCAN may not hold. The methods share their cells, so they can agree on a difference that is only the cells' scatter, and the margin is only about one standard error of a difference. A formation energy has the Fermi level at the same method's conduction edge, with the atoms at rest, counts O from ½O₂ and H from ½H₂, and has Kumagai and Oba's correction for a charge's images, as the mean over the cell's converged structures at that charge. The level is the Fermi level at which the lowest forms that were found at the two charges tie, wherever they lie in the cell. It's counted from that edge, so one in the gap is negative. At −1, H was also searched throughout the cell as a hydroxyl beside two electrons that metals trap, mostly by drawing two metals together as the O between them made way, or by making room for a lone pair on any Sn, Sb or Ge. That search was at (¼, ¼, ¼), and passed over any form whose undoing left the glass itself lower. Each such form has its own correction for images. It had no hops, so how fast it arises is unknown. Nothing that this method gives for defects in this film has been checked against measurements. Against six measured amorphous oxides with Sn or Mg, HSE06's gaps were on average 31% too narrow, and HISS's and DD-PBE0's 12 and 15% off (root mean squares). What follows is of the same method in oxides of In, Ga and Zn alone. We found no measured thermodynamic level or formation energy of this defect in an amorphous film, so those and their trends with composition are unchecked. r²SCAN and HSE06 make H a shallow donor in crystalline ZnO, In₂O₃ and β-Ga₂O₃, as H or muonium is observed to be, while DD-PBE0 and HISS put its (+1/−1) level 0.3 eV under β-Ga₂O₃'s conduction edge. In dense amorphous InGaZnO₄ each method makes the lowest H⁺ stabler than the lowest H⁻ up to the conduction edge, in all eight cells, and in HSE06 no neutral atom was stable at any of 58 sites, as measured carriers and muons imply. A hydroxyl beside two trapped electrons, which was searched after that check, is stabler than the cell's lowest H⁺ at the edge in one of them in DD-PBE0 and HISS, and in none in r²SCAN or HSE06. With no bar set, H⁻'s filled level there (at the 50 or so sites where it stood out from the valence band) was on average 27% shallower in HSE06 than a measured state that grows with H but may be OH's, and 3 to 6% deeper in HISS and DD-PBE0. Five of hydrogen's harmonic wavenumbers in crystalline ZnO and In₂O₃ were 5.3% from measured ones in r²SCAN (root mean square, with the stretches' anharmonicity taken out), which just misses our bar of 5%. HSE06's gap of amorphous InGaZnO₄ is 21% under measured ones, and DD-PBE0's and HISS's are 8 to 9% over."}], "members": [{"member": "In₂O₃, in cells of 150 atoms, cooled at 30 K/ps", "note": "6 cells have it, and the standard error is about 0.11. In 6 of those cells it rests on a trap that is shallow in r²SCAN, and half or more of such forms ionised in a larger cell of an In–Ga–Zn oxide.", "r²SCAN": 1.33, "HSE06": 1.19, "DD-PBE0": 0.93, "HISS": 0.85, "HSE06, relaxed": 1.13}, {"member": "In:Mg = 5:1, in cells of 145 atoms, cooled at 30 K/ps", "note": "6 cells have it, and the standard error is about 0.06. In 5 of those cells it rests on a trap that is shallow in r²SCAN, and half or more of such forms ionised in a larger cell of an In–Ga–Zn oxide.", "r²SCAN": 1.08, "HSE06": 0.95, "DD-PBE0": 0.64, "HISS": 0.67, "HSE06, relaxed": 0.89}, {"member": "In:Zn = 5:1, in cells of 174 atoms, cooled at 30 K/ps", "note": "7 cells have it, and the standard error is about 0.09. In 7 of those cells it rests on a trap that is shallow in r²SCAN, and half or more of such forms ionised in a larger cell.", "r²SCAN": 1.02, "HSE06": 0.88, "DD-PBE0": 0.61, "HISS": 0.62, "HSE06, relaxed": 0.82}, {"member": "In:Si = 5:1, in cells of 155 atoms, cooled at 30 K/ps", "note": "6 cells have it, and the standard error is about 0.04. In 2 of those cells it rests on a trap that is shallow in r²SCAN, and half or more of such forms ionised in a larger cell of an In–Ga–Zn oxide.", "r²SCAN": 0.72, "HSE06": 0.56, "DD-PBE0": 0.19, "HISS": 0.29, "HSE06, relaxed": 0.53}, {"member": "In:Ge = 5:1, in cells of 155 atoms, cooled at 30 K/ps", "note": "6 cells have it, and the standard error is about 0.07. In 3 of those cells it rests on a trap that is shallow in r²SCAN, and half or more of such forms ionised in a larger cell of an In–Ga–Zn oxide.", "r²SCAN": 0.93, "HSE06": 0.79, "DD-PBE0": 0.46, "HISS": 0.5, "HSE06, relaxed": 0.72}, {"member": "In:Sn = 5:1, in cells of 155 atoms, cooled at 30 K/ps", "note": "6 cells have it, and the standard error is about 0.09. In 4 of those cells it rests on a trap that is shallow in r²SCAN, and half or more of such forms ionised in a larger cell of an In–Ga–Zn oxide.", "r²SCAN": 1.24, "HSE06": 1.1, "DD-PBE0": 0.83, "HSE06, relaxed": 1.06}, {"member": "In:Ti = 5:1, in cells of 155 atoms, cooled at 30 K/ps", "note": "6 cells have it, and the standard error is about 0.02.", "r²SCAN": 0.64, "DD-PBE0": 0.22, "HISS": 0.26, "HSE06, relaxed": 0.48}, {"member": "In:Hf = 5:1, in cells of 155 atoms, cooled at 30 K/ps", "note": "6 cells have it, and the standard error is about 0.09. In 3 of those cells it rests on a trap that is shallow in r²SCAN, and half or more of such forms ionised in a larger cell of an In–Ga–Zn oxide.", "r²SCAN": 0.73, "HSE06": 0.6, "DD-PBE0": 0.31, "HISS": 0.35, "HSE06, relaxed": 0.55}, {"member": "In:W = 5:1, in cells of 165 atoms, cooled at 30 K/ps", "note": "6 cells have it, and the standard error is about 0.05.", "r²SCAN": 0.4, "HSE06": 0.25, "DD-PBE0": -0.1, "HISS": 0.01, "HSE06, relaxed": 0.2}]}, {"quantity": "the mean over cells of a cell's lowest formation energy at charge +1, with the Fermi level at the conduction edge, in eV", "methods_and_checks": [{"for": ["In₂O₃, in cells of 150 atoms, cooled at 30 K/ps", "In:Mg = 5:1, in cells of 145 atoms, cooled at 30 K/ps", "In:Si = 5:1, in cells of 155 atoms, cooled at 30 K/ps", "In:Ge = 5:1, in cells of 155 atoms, cooled at 30 K/ps", "In:Sn = 5:1, in cells of 155 atoms, cooled at 30 K/ps", "In:Hf = 5:1, in cells of 155 atoms, cooled at 30 K/ps"], "about": "Plane-wave PAW DFT, in periodic amorphous cells of 52 to 72 metal atoms that a learned potential quenched and r²SCAN relaxed. r²SCAN found the structures, and the hybrids are single points there. DD-PBE0 has 1/ε∞ of exact exchange, and HISS is a double range-separated hybrid. \"HSE06, relaxed\" is no single point, but has each structure converged again in HSE06. The hybrids ran only at each cell's weightiest sites and saddles, of which there are mostly 10 to 25. The film wasn't annealed about the proton. At −1, H may be H⁻ on metal, or a hydroxyl beside two electrons that metals trap, which in In–Ga–Zn oxides is usually the lower. The methods share their cells, so they can agree on a difference that is only the cells' scatter, and the margin is only about one standard error of a difference. A formation energy has the Fermi level at the same method's conduction edge, with the atoms at rest, counts O from ½O₂ and H from ½H₂, and has Kumagai and Oba's correction for a charge's images, as the mean over the cell's converged structures at that charge. The level is the Fermi level at which the lowest forms that were found at the two charges tie, wherever they lie in the cell. It's counted from that edge, so one in the gap is negative. Nothing that this method gives for defects in this film has been checked against measurements. Against six measured amorphous oxides with Sn or Mg, HSE06's gaps were on average 31% too narrow, and HISS's and DD-PBE0's 12 and 15% off (root mean squares). What follows is of the same method in oxides of In, Ga and Zn alone. We found no measured thermodynamic level or formation energy of this defect in an amorphous film, so those and their trends with composition are unchecked. r²SCAN and HSE06 make H a shallow donor in crystalline ZnO, In₂O₃ and β-Ga₂O₃, as H or muonium is observed to be, while DD-PBE0 and HISS put its (+1/−1) level 0.3 eV under β-Ga₂O₃'s conduction edge. In dense amorphous InGaZnO₄ each method makes the lowest H⁺ stabler than the lowest H⁻ up to the conduction edge, in all eight cells, and in HSE06 no neutral atom was stable at any of 58 sites, as measured carriers and muons imply. A hydroxyl beside two trapped electrons, which was searched after that check, is stabler than the cell's lowest H⁺ at the edge in one of them in DD-PBE0 and HISS, and in none in r²SCAN or HSE06. With no bar set, H⁻'s filled level there (at the 50 or so sites where it stood out from the valence band) was on average 27% shallower in HSE06 than a measured state that grows with H but may be OH's, and 3 to 6% deeper in HISS and DD-PBE0. Five of hydrogen's harmonic wavenumbers in crystalline ZnO and In₂O₃ were 5.3% from measured ones in r²SCAN (root mean square, with the stretches' anharmonicity taken out), which just misses our bar of 5%. HSE06's gap of amorphous InGaZnO₄ is 21% under measured ones, and DD-PBE0's and HISS's are 8 to 9% over."}, {"for": ["In:Zn = 5:1, in cells of 174 atoms, cooled at 30 K/ps"], "about": "Plane-wave PAW DFT, in periodic amorphous cells of about 72 metal atoms that a learned potential quenched and r²SCAN relaxed. r²SCAN found the structures, and the hybrids are single points there. DD-PBE0 has 1/ε∞ of exact exchange, and HISS is a double range-separated hybrid. \"HSE06, relaxed\" is no single point, but has each structure converged again in HSE06. The hybrids ran only at each cell's weightiest sites and saddles, of which there are mostly 10 to 25. The film wasn't annealed about the proton. At −1, H may be H⁻ on metal, or a hydroxyl beside two electrons that metals trap, which in In–Ga–Zn oxides is usually the lower. The methods share their cells, so they can agree on a difference that is only the cells' scatter, and the margin is only about one standard error of a difference. A formation energy has the Fermi level at the same method's conduction edge, with the atoms at rest, counts O from ½O₂ and H from ½H₂, and has Kumagai and Oba's correction for a charge's images, as the mean over the cell's converged structures at that charge. The level is the Fermi level at which the lowest forms that were found at the two charges tie, wherever they lie in the cell. It's counted from that edge, so one in the gap is negative. We found no measured thermodynamic level or formation energy of this defect in an amorphous film, so those and their trends with composition are unchecked. r²SCAN and HSE06 make H a shallow donor in crystalline ZnO, In₂O₃ and β-Ga₂O₃, as H or muonium is observed to be, while DD-PBE0 and HISS put its (+1/−1) level 0.3 eV under β-Ga₂O₃'s conduction edge. In dense amorphous InGaZnO₄ each method makes the lowest H⁺ stabler than the lowest H⁻ up to the conduction edge, in all eight cells, and in HSE06 no neutral atom was stable at any of 58 sites, as measured carriers and muons imply. A hydroxyl beside two trapped electrons, which was searched after that check, is stabler than the cell's lowest H⁺ at the edge in one of them in DD-PBE0 and HISS, and in none in r²SCAN or HSE06. With no bar set, H⁻'s filled level there (at the 50 or so sites where it stood out from the valence band) was on average 27% shallower in HSE06 than a measured state that grows with H but may be OH's, and 3 to 6% deeper in HISS and DD-PBE0. Five of hydrogen's harmonic wavenumbers in crystalline ZnO and In₂O₃ were 5.3% from measured ones in r²SCAN (root mean square, with the stretches' anharmonicity taken out), which just misses our bar of 5%. HSE06's gap of amorphous InGaZnO₄ is 21% under measured ones, and DD-PBE0's and HISS's are 8 to 9% over."}, {"for": ["In:Ti = 5:1, in cells of 155 atoms, cooled at 30 K/ps"], "about": "Plane-wave PAW DFT, in periodic amorphous cells of 52 to 72 metal atoms that a learned potential quenched and r²SCAN relaxed. r²SCAN found the structures, and the hybrids are single points there. DD-PBE0 has 1/ε∞ of exact exchange, and HISS is a double range-separated hybrid. \"HSE06, relaxed\" is no single point, but has each structure converged again in HSE06. The hybrids ran only at each cell's weightiest sites and saddles, of which there are mostly 10 to 25. The film wasn't annealed about the proton. At −1, H may be H⁻ on metal, or a hydroxyl beside two electrons that metals trap, which in In–Ga–Zn oxides is usually the lower. No search was made for single electrons on one or two Ti ions, which r²SCAN may not hold. The methods share their cells, so they can agree on a difference that is only the cells' scatter, and the margin is only about one standard error of a difference. A formation energy has the Fermi level at the same method's conduction edge, with the atoms at rest, counts O from ½O₂ and H from ½H₂, and has Kumagai and Oba's correction for a charge's images, as the mean over the cell's converged structures at that charge. The level is the Fermi level at which the lowest forms that were found at the two charges tie, wherever they lie in the cell. It's counted from that edge, so one in the gap is negative. Nothing that this method gives for defects in this film has been checked against measurements. Against six measured amorphous oxides with Sn or Mg, HSE06's gaps were on average 31% too narrow, and HISS's and DD-PBE0's 12 and 15% off (root mean squares). What follows is of the same method in oxides of In, Ga and Zn alone. We found no measured thermodynamic level or formation energy of this defect in an amorphous film, so those and their trends with composition are unchecked. r²SCAN and HSE06 make H a shallow donor in crystalline ZnO, In₂O₃ and β-Ga₂O₃, as H or muonium is observed to be, while DD-PBE0 and HISS put its (+1/−1) level 0.3 eV under β-Ga₂O₃'s conduction edge. In dense amorphous InGaZnO₄ each method makes the lowest H⁺ stabler than the lowest H⁻ up to the conduction edge, in all eight cells, and in HSE06 no neutral atom was stable at any of 58 sites, as measured carriers and muons imply. A hydroxyl beside two trapped electrons, which was searched after that check, is stabler than the cell's lowest H⁺ at the edge in one of them in DD-PBE0 and HISS, and in none in r²SCAN or HSE06. With no bar set, H⁻'s filled level there (at the 50 or so sites where it stood out from the valence band) was on average 27% shallower in HSE06 than a measured state that grows with H but may be OH's, and 3 to 6% deeper in HISS and DD-PBE0. Five of hydrogen's harmonic wavenumbers in crystalline ZnO and In₂O₃ were 5.3% from measured ones in r²SCAN (root mean square, with the stretches' anharmonicity taken out), which just misses our bar of 5%. HSE06's gap of amorphous InGaZnO₄ is 21% under measured ones, and DD-PBE0's and HISS's are 8 to 9% over."}, {"for": ["In:W = 5:1, in cells of 165 atoms, cooled at 30 K/ps"], "about": "Plane-wave PAW DFT, in periodic amorphous cells of 52 to 72 metal atoms that a learned potential quenched and r²SCAN relaxed. r²SCAN found the structures, and the hybrids are single points there. DD-PBE0 has 1/ε∞ of exact exchange, and HISS is a double range-separated hybrid. \"HSE06, relaxed\" is no single point, but has each structure converged again in HSE06. The hybrids ran only at each cell's weightiest sites and saddles, of which there are mostly 10 to 25. The film wasn't annealed about the proton. At −1, H may be H⁻ on metal, or a hydroxyl beside two electrons that metals trap, which in In–Ga–Zn oxides is usually the lower. No search was made for single electrons on one or two W ions, which r²SCAN may not hold. The methods share their cells, so they can agree on a difference that is only the cells' scatter, and the margin is only about one standard error of a difference. A formation energy has the Fermi level at the same method's conduction edge, with the atoms at rest, counts O from ½O₂ and H from ½H₂, and has Kumagai and Oba's correction for a charge's images, as the mean over the cell's converged structures at that charge. The level is the Fermi level at which the lowest forms that were found at the two charges tie, wherever they lie in the cell. It's counted from that edge, so one in the gap is negative. Nothing that this method gives for defects in this film has been checked against measurements. Against six measured amorphous oxides with Sn or Mg, HSE06's gaps were on average 31% too narrow, and HISS's and DD-PBE0's 12 and 15% off (root mean squares). What follows is of the same method in oxides of In, Ga and Zn alone. We found no measured thermodynamic level or formation energy of this defect in an amorphous film, so those and their trends with composition are unchecked. r²SCAN and HSE06 make H a shallow donor in crystalline ZnO, In₂O₃ and β-Ga₂O₃, as H or muonium is observed to be, while DD-PBE0 and HISS put its (+1/−1) level 0.3 eV under β-Ga₂O₃'s conduction edge. In dense amorphous InGaZnO₄ each method makes the lowest H⁺ stabler than the lowest H⁻ up to the conduction edge, in all eight cells, and in HSE06 no neutral atom was stable at any of 58 sites, as measured carriers and muons imply. A hydroxyl beside two trapped electrons, which was searched after that check, is stabler than the cell's lowest H⁺ at the edge in one of them in DD-PBE0 and HISS, and in none in r²SCAN or HSE06. With no bar set, H⁻'s filled level there (at the 50 or so sites where it stood out from the valence band) was on average 27% shallower in HSE06 than a measured state that grows with H but may be OH's, and 3 to 6% deeper in HISS and DD-PBE0. Five of hydrogen's harmonic wavenumbers in crystalline ZnO and In₂O₃ were 5.3% from measured ones in r²SCAN (root mean square, with the stretches' anharmonicity taken out), which just misses our bar of 5%. HSE06's gap of amorphous InGaZnO₄ is 21% under measured ones, and DD-PBE0's and HISS's are 8 to 9% over."}], "members": [{"member": "In₂O₃, in cells of 150 atoms, cooled at 30 K/ps", "note": "6 cells have it, and the standard error is about 0.04.", "r²SCAN": -1.79, "HSE06": -1.73, "DD-PBE0": -1.47, "HISS": -1.43, "HSE06, relaxed": -1.69}, {"member": "In:Mg = 5:1, in cells of 145 atoms, cooled at 30 K/ps", "note": "6 cells have it, and the standard error is about 0.07.", "r²SCAN": -1.5, "HSE06": -1.45, "DD-PBE0": -1.14, "HISS": -1.19, "HSE06, relaxed": -1.42}, {"member": "In:Zn = 5:1, in cells of 174 atoms, cooled at 30 K/ps", "note": "7 cells have it, and the standard error is about 0.02.", "r²SCAN": -1.74, "HSE06": -1.64, "DD-PBE0": -1.36, "HISS": -1.36, "HSE06, relaxed": -1.59}, {"member": "In:Si = 5:1, in cells of 155 atoms, cooled at 30 K/ps", "note": "6 cells have it, and the standard error is about 0.06.", "r²SCAN": -1.44, "HSE06": -1.34, "DD-PBE0": -0.96, "HISS": -1.06, "HSE06, relaxed": -1.3}, {"member": "In:Ge = 5:1, in cells of 155 atoms, cooled at 30 K/ps", "note": "6 cells have it, and the standard error is about 0.11.", "r²SCAN": -1.55, "HSE06": -1.41, "DD-PBE0": -1.08, "HISS": -1.1, "HSE06, relaxed": -1.38}, {"member": "In:Sn = 5:1, in cells of 155 atoms, cooled at 30 K/ps", "note": "6 cells have it, and the standard error is about 0.03.", "r²SCAN": -1.88, "HSE06": -1.79, "DD-PBE0": -1.51, "HISS": -1.48, "HSE06, relaxed": -1.74}, {"member": "In:Ti = 5:1, in cells of 155 atoms, cooled at 30 K/ps", "note": "6 cells have it, and the standard error is about 0.07.", "r²SCAN": -1.21, "HSE06": -1.13, "HISS": -0.89, "HSE06, relaxed": -1.11}, {"member": "In:Hf = 5:1, in cells of 155 atoms, cooled at 30 K/ps", "note": "6 cells have it, and the standard error is about 0.07.", "r²SCAN": -1.16, "HSE06": -1.09, "DD-PBE0": -0.8, "HSE06, relaxed": -1.06}, {"member": "In:W = 5:1, in cells of 165 atoms, cooled at 30 K/ps", "note": "6 cells have it, and the standard error is about 0.06.", "r²SCAN": -1.05, "HSE06": -0.93, "DD-PBE0": -0.58, "HISS": -0.67, "HSE06, relaxed": -0.89}]}, {"quantity": "the mean over cells of a cell's lowest formation energy at charge −1 as H⁻, with the Fermi level at the conduction edge, in eV", "methods_and_checks": [{"for": ["In₂O₃, in cells of 150 atoms, cooled at 30 K/ps", "In:Mg = 5:1, in cells of 145 atoms, cooled at 30 K/ps", "In:Si = 5:1, in cells of 155 atoms, cooled at 30 K/ps", "In:Ge = 5:1, in cells of 155 atoms, cooled at 30 K/ps", "In:Sn = 5:1, in cells of 155 atoms, cooled at 30 K/ps", "In:Hf = 5:1, in cells of 155 atoms, cooled at 30 K/ps"], "about": "Plane-wave PAW DFT, in periodic amorphous cells of 52 to 72 metal atoms that a learned potential quenched and r²SCAN relaxed. r²SCAN found the structures, and the hybrids are single points there. DD-PBE0 has 1/ε∞ of exact exchange, and HISS is a double range-separated hybrid. \"HSE06, relaxed\" is no single point, but has each structure converged again in HSE06. The hybrids ran only at each cell's weightiest sites and saddles, of which there are mostly 10 to 25. The film wasn't annealed about the proton. At −1, H may be H⁻ on metal, or a hydroxyl beside two electrons that metals trap, which in In–Ga–Zn oxides is usually the lower. The methods share their cells, so they can agree on a difference that is only the cells' scatter, and the margin is only about one standard error of a difference. A formation energy has the Fermi level at the same method's conduction edge, with the atoms at rest, counts O from ½O₂ and H from ½H₂, and has Kumagai and Oba's correction for a charge's images, as the mean over the cell's converged structures at that charge. The level is the Fermi level at which the lowest forms that were found at the two charges tie, wherever they lie in the cell. It's counted from that edge, so one in the gap is negative. Nothing that this method gives for defects in this film has been checked against measurements. Against six measured amorphous oxides with Sn or Mg, HSE06's gaps were on average 31% too narrow, and HISS's and DD-PBE0's 12 and 15% off (root mean squares). What follows is of the same method in oxides of In, Ga and Zn alone. We found no measured thermodynamic level or formation energy of this defect in an amorphous film, so those and their trends with composition are unchecked. r²SCAN and HSE06 make H a shallow donor in crystalline ZnO, In₂O₃ and β-Ga₂O₃, as H or muonium is observed to be, while DD-PBE0 and HISS put its (+1/−1) level 0.3 eV under β-Ga₂O₃'s conduction edge. In dense amorphous InGaZnO₄ each method makes the lowest H⁺ stabler than the lowest H⁻ up to the conduction edge, in all eight cells, and in HSE06 no neutral atom was stable at any of 58 sites, as measured carriers and muons imply. A hydroxyl beside two trapped electrons, which was searched after that check, is stabler than the cell's lowest H⁺ at the edge in one of them in DD-PBE0 and HISS, and in none in r²SCAN or HSE06. With no bar set, H⁻'s filled level there (at the 50 or so sites where it stood out from the valence band) was on average 27% shallower in HSE06 than a measured state that grows with H but may be OH's, and 3 to 6% deeper in HISS and DD-PBE0. Five of hydrogen's harmonic wavenumbers in crystalline ZnO and In₂O₃ were 5.3% from measured ones in r²SCAN (root mean square, with the stretches' anharmonicity taken out), which just misses our bar of 5%. HSE06's gap of amorphous InGaZnO₄ is 21% under measured ones, and DD-PBE0's and HISS's are 8 to 9% over."}, {"for": ["In:Zn = 5:1, in cells of 174 atoms, cooled at 30 K/ps"], "about": "Plane-wave PAW DFT, in periodic amorphous cells of about 72 metal atoms that a learned potential quenched and r²SCAN relaxed. r²SCAN found the structures, and the hybrids are single points there. DD-PBE0 has 1/ε∞ of exact exchange, and HISS is a double range-separated hybrid. \"HSE06, relaxed\" is no single point, but has each structure converged again in HSE06. The hybrids ran only at each cell's weightiest sites and saddles, of which there are mostly 10 to 25. The film wasn't annealed about the proton. At −1, H may be H⁻ on metal, or a hydroxyl beside two electrons that metals trap, which in In–Ga–Zn oxides is usually the lower. The methods share their cells, so they can agree on a difference that is only the cells' scatter, and the margin is only about one standard error of a difference. A formation energy has the Fermi level at the same method's conduction edge, with the atoms at rest, counts O from ½O₂ and H from ½H₂, and has Kumagai and Oba's correction for a charge's images, as the mean over the cell's converged structures at that charge. The level is the Fermi level at which the lowest forms that were found at the two charges tie, wherever they lie in the cell. It's counted from that edge, so one in the gap is negative. We found no measured thermodynamic level or formation energy of this defect in an amorphous film, so those and their trends with composition are unchecked. r²SCAN and HSE06 make H a shallow donor in crystalline ZnO, In₂O₃ and β-Ga₂O₃, as H or muonium is observed to be, while DD-PBE0 and HISS put its (+1/−1) level 0.3 eV under β-Ga₂O₃'s conduction edge. In dense amorphous InGaZnO₄ each method makes the lowest H⁺ stabler than the lowest H⁻ up to the conduction edge, in all eight cells, and in HSE06 no neutral atom was stable at any of 58 sites, as measured carriers and muons imply. A hydroxyl beside two trapped electrons, which was searched after that check, is stabler than the cell's lowest H⁺ at the edge in one of them in DD-PBE0 and HISS, and in none in r²SCAN or HSE06. With no bar set, H⁻'s filled level there (at the 50 or so sites where it stood out from the valence band) was on average 27% shallower in HSE06 than a measured state that grows with H but may be OH's, and 3 to 6% deeper in HISS and DD-PBE0. Five of hydrogen's harmonic wavenumbers in crystalline ZnO and In₂O₃ were 5.3% from measured ones in r²SCAN (root mean square, with the stretches' anharmonicity taken out), which just misses our bar of 5%. HSE06's gap of amorphous InGaZnO₄ is 21% under measured ones, and DD-PBE0's and HISS's are 8 to 9% over."}, {"for": ["In:Ti = 5:1, in cells of 155 atoms, cooled at 30 K/ps"], "about": "Plane-wave PAW DFT, in periodic amorphous cells of 52 to 72 metal atoms that a learned potential quenched and r²SCAN relaxed. r²SCAN found the structures, and the hybrids are single points there. DD-PBE0 has 1/ε∞ of exact exchange, and HISS is a double range-separated hybrid. \"HSE06, relaxed\" is no single point, but has each structure converged again in HSE06. The hybrids ran only at each cell's weightiest sites and saddles, of which there are mostly 10 to 25. The film wasn't annealed about the proton. At −1, H may be H⁻ on metal, or a hydroxyl beside two electrons that metals trap, which in In–Ga–Zn oxides is usually the lower. No search was made for single electrons on one or two Ti ions, which r²SCAN may not hold. The methods share their cells, so they can agree on a difference that is only the cells' scatter, and the margin is only about one standard error of a difference. A formation energy has the Fermi level at the same method's conduction edge, with the atoms at rest, counts O from ½O₂ and H from ½H₂, and has Kumagai and Oba's correction for a charge's images, as the mean over the cell's converged structures at that charge. The level is the Fermi level at which the lowest forms that were found at the two charges tie, wherever they lie in the cell. It's counted from that edge, so one in the gap is negative. Nothing that this method gives for defects in this film has been checked against measurements. Against six measured amorphous oxides with Sn or Mg, HSE06's gaps were on average 31% too narrow, and HISS's and DD-PBE0's 12 and 15% off (root mean squares). What follows is of the same method in oxides of In, Ga and Zn alone. We found no measured thermodynamic level or formation energy of this defect in an amorphous film, so those and their trends with composition are unchecked. r²SCAN and HSE06 make H a shallow donor in crystalline ZnO, In₂O₃ and β-Ga₂O₃, as H or muonium is observed to be, while DD-PBE0 and HISS put its (+1/−1) level 0.3 eV under β-Ga₂O₃'s conduction edge. In dense amorphous InGaZnO₄ each method makes the lowest H⁺ stabler than the lowest H⁻ up to the conduction edge, in all eight cells, and in HSE06 no neutral atom was stable at any of 58 sites, as measured carriers and muons imply. A hydroxyl beside two trapped electrons, which was searched after that check, is stabler than the cell's lowest H⁺ at the edge in one of them in DD-PBE0 and HISS, and in none in r²SCAN or HSE06. With no bar set, H⁻'s filled level there (at the 50 or so sites where it stood out from the valence band) was on average 27% shallower in HSE06 than a measured state that grows with H but may be OH's, and 3 to 6% deeper in HISS and DD-PBE0. Five of hydrogen's harmonic wavenumbers in crystalline ZnO and In₂O₃ were 5.3% from measured ones in r²SCAN (root mean square, with the stretches' anharmonicity taken out), which just misses our bar of 5%. HSE06's gap of amorphous InGaZnO₄ is 21% under measured ones, and DD-PBE0's and HISS's are 8 to 9% over."}, {"for": ["In:W = 5:1, in cells of 165 atoms, cooled at 30 K/ps"], "about": "Plane-wave PAW DFT, in periodic amorphous cells of 52 to 72 metal atoms that a learned potential quenched and r²SCAN relaxed. r²SCAN found the structures, and the hybrids are single points there. DD-PBE0 has 1/ε∞ of exact exchange, and HISS is a double range-separated hybrid. \"HSE06, relaxed\" is no single point, but has each structure converged again in HSE06. The hybrids ran only at each cell's weightiest sites and saddles, of which there are mostly 10 to 25. The film wasn't annealed about the proton. At −1, H may be H⁻ on metal, or a hydroxyl beside two electrons that metals trap, which in In–Ga–Zn oxides is usually the lower. No search was made for single electrons on one or two W ions, which r²SCAN may not hold. The methods share their cells, so they can agree on a difference that is only the cells' scatter, and the margin is only about one standard error of a difference. A formation energy has the Fermi level at the same method's conduction edge, with the atoms at rest, counts O from ½O₂ and H from ½H₂, and has Kumagai and Oba's correction for a charge's images, as the mean over the cell's converged structures at that charge. The level is the Fermi level at which the lowest forms that were found at the two charges tie, wherever they lie in the cell. It's counted from that edge, so one in the gap is negative. Nothing that this method gives for defects in this film has been checked against measurements. Against six measured amorphous oxides with Sn or Mg, HSE06's gaps were on average 31% too narrow, and HISS's and DD-PBE0's 12 and 15% off (root mean squares). What follows is of the same method in oxides of In, Ga and Zn alone. We found no measured thermodynamic level or formation energy of this defect in an amorphous film, so those and their trends with composition are unchecked. r²SCAN and HSE06 make H a shallow donor in crystalline ZnO, In₂O₃ and β-Ga₂O₃, as H or muonium is observed to be, while DD-PBE0 and HISS put its (+1/−1) level 0.3 eV under β-Ga₂O₃'s conduction edge. In dense amorphous InGaZnO₄ each method makes the lowest H⁺ stabler than the lowest H⁻ up to the conduction edge, in all eight cells, and in HSE06 no neutral atom was stable at any of 58 sites, as measured carriers and muons imply. A hydroxyl beside two trapped electrons, which was searched after that check, is stabler than the cell's lowest H⁺ at the edge in one of them in DD-PBE0 and HISS, and in none in r²SCAN or HSE06. With no bar set, H⁻'s filled level there (at the 50 or so sites where it stood out from the valence band) was on average 27% shallower in HSE06 than a measured state that grows with H but may be OH's, and 3 to 6% deeper in HISS and DD-PBE0. Five of hydrogen's harmonic wavenumbers in crystalline ZnO and In₂O₃ were 5.3% from measured ones in r²SCAN (root mean square, with the stretches' anharmonicity taken out), which just misses our bar of 5%. HSE06's gap of amorphous InGaZnO₄ is 21% under measured ones, and DD-PBE0's and HISS's are 8 to 9% over."}], "members": [{"member": "In₂O₃, in cells of 150 atoms, cooled at 30 K/ps", "note": "6 cells have it, and the standard error is about 0.10.", "r²SCAN": 1.42, "HSE06": 1.31, "DD-PBE0": 1.05, "HISS": 0.83, "HSE06, relaxed": 1.26}, {"member": "In:Mg = 5:1, in cells of 145 atoms, cooled at 30 K/ps", "note": "6 cells have it, and the standard error is about 0.06.", "r²SCAN": 1.25, "HSE06": 1.12, "DD-PBE0": 0.8, "HISS": 0.7, "HSE06, relaxed": 1.07}, {"member": "In:Zn = 5:1, in cells of 174 atoms, cooled at 30 K/ps", "note": "7 cells have it, and the standard error is about 0.05.", "r²SCAN": 1.09, "HSE06": 0.98, "DD-PBE0": 0.7, "HISS": 0.53, "HSE06, relaxed": 0.92}, {"member": "In:Si = 5:1, in cells of 155 atoms, cooled at 30 K/ps", "note": "6 cells have it, and the standard error is about 0.13.", "r²SCAN": 0.81, "HSE06": 0.67, "DD-PBE0": 0.26, "HISS": 0.25, "HSE06, relaxed": 0.63}, {"member": "In:Ge = 5:1, in cells of 155 atoms, cooled at 30 K/ps", "note": "6 cells have it, and the standard error is about 0.07.", "r²SCAN": 1.2, "HSE06": 1.05, "DD-PBE0": 0.69, "HISS": 0.58, "HSE06, relaxed": 1.0}, {"member": "In:Sn = 5:1, in cells of 155 atoms, cooled at 30 K/ps", "note": "6 cells have it, and the standard error is about 0.13.", "r²SCAN": 1.28, "HSE06": 1.15, "DD-PBE0": 0.87, "HISS": 0.66, "HSE06, relaxed": 1.11}, {"member": "In:Ti = 5:1, in cells of 155 atoms, cooled at 30 K/ps", "note": "6 cells have it, and the standard error is about 0.06.", "HSE06": 0.68, "DD-PBE0": 0.4, "HISS": 0.25, "HSE06, relaxed": 0.62}, {"member": "In:Hf = 5:1, in cells of 155 atoms, cooled at 30 K/ps", "note": "6 cells have it, and the standard error is about 0.10.", "r²SCAN": 0.93, "HSE06": 0.8, "HISS": 0.37}, {"member": "In:W = 5:1, in cells of 165 atoms, cooled at 30 K/ps", "note": "6 cells have it, and the standard error is about 0.02.", "r²SCAN": 0.57, "HSE06": 0.42, "DD-PBE0": 0.06, "HISS": 0.05, "HSE06, relaxed": 0.39}]}, {"quantity": "the mean over cells of the long-range barrier at charge +1, in eV", "methods_and_checks": [{"for": ["In₂O₃, in cells of 150 atoms, cooled at 30 K/ps", "In:Mg = 5:1, in cells of 145 atoms, cooled at 30 K/ps", "In:Si = 5:1, in cells of 155 atoms, cooled at 30 K/ps", "In:Ge = 5:1, in cells of 155 atoms, cooled at 30 K/ps", "In:Sn = 5:1, in cells of 155 atoms, cooled at 30 K/ps", "In:Hf = 5:1, in cells of 155 atoms, cooled at 30 K/ps"], "about": "Plane-wave PAW DFT, in periodic amorphous cells of 52 to 72 metal atoms that a learned potential quenched and r²SCAN relaxed. r²SCAN found the structures, and the hybrids are single points there. DD-PBE0 has 1/ε∞ of exact exchange, and HISS is a double range-separated hybrid. \"HSE06, relaxed\" is no single point, but has each structure converged again in HSE06. The hybrids ran only at each cell's weightiest sites and saddles, of which there are mostly 10 to 25. The film wasn't annealed about the proton. At −1, H may be H⁻ on metal, or a hydroxyl beside two electrons that metals trap, which in In–Ga–Zn oxides is usually the lower. The methods share their cells, so they can agree on a difference that is only the cells' scatter, and the margin is only about one standard error of a difference. D is the diffusivity of one defect of charge +1 on a cell's network of hops, and the barrier is that of the lowest way across it. D at the edge is for the Fermi level at the conduction edge, if the proton freely becomes the cell's lowest hydride or, where that was searched, its lowest hydroxyl beside two trapped electrons, which are assumed not to move. It counts H's own three modes in each. A hydride can in fact hop, which may raise it by several decades where the (+1/−1) level is in the gap, while a lower form at −1 would lower it. Nothing that this method gives for defects in this film has been checked against measurements. Against six measured amorphous oxides with Sn or Mg, HSE06's gaps were on average 31% too narrow, and HISS's and DD-PBE0's 12 and 15% off (root mean squares). What follows is of the same method in oxides of In, Ga and Zn alone. For H⁺ in crystalline In₂O₃, HSE06's diffusivity at 450 °C was 6 times the measured one, within our bar of 30 times, but its activation energy was 44% (0.21 eV) too high, which misses our bar of 25%. In amorphous InGaZnO₄, HSE06's diffusivity (a geometric mean of eight cells) was off from four measured ones by a factor of 12 (from the logarithms' root mean square), within the bar of 30, being about 12 times too low at 100 °C and 19 times too high at 400. Its activation energy was 54% (0.44 eV) over the slope through those four, which misses the bar of 25%, and the other methods' were 46 to 68% over. The search was widened after the first comparison, in which HSE06 had a factor of 14 and 61%. The four are from one study, by way of a later paper's figure, of films rich in H whose ratio we took to be 1:1:1, and don't lie on one line: deuterium's slope up to 200 °C is 0.89 eV, and H's from 300 °C is 1.29. In crystalline ZnO, where we set no bar as measured slopes disagree, HSE06's diffusivity at 300 °C was about 85 times two measured ones, which traps may lower. Models of films' anneals and transistors' drift that were built on like calculations have missed their tests against measurements."}, {"for": ["In:Zn = 5:1, in cells of 174 atoms, cooled at 30 K/ps"], "about": "Plane-wave PAW DFT, in periodic amorphous cells of about 72 metal atoms that a learned potential quenched and r²SCAN relaxed. r²SCAN found the structures, and the hybrids are single points there. DD-PBE0 has 1/ε∞ of exact exchange, and HISS is a double range-separated hybrid. \"HSE06, relaxed\" is no single point, but has each structure converged again in HSE06. The hybrids ran only at each cell's weightiest sites and saddles, of which there are mostly 10 to 25. The film wasn't annealed about the proton. At −1, H may be H⁻ on metal, or a hydroxyl beside two electrons that metals trap, which in In–Ga–Zn oxides is usually the lower. The methods share their cells, so they can agree on a difference that is only the cells' scatter, and the margin is only about one standard error of a difference. D is the diffusivity of one defect of charge +1 on a cell's network of hops, and the barrier is that of the lowest way across it. D at the edge is for the Fermi level at the conduction edge, if the proton freely becomes the cell's lowest hydride or, where that was searched, its lowest hydroxyl beside two trapped electrons, which are assumed not to move. It counts H's own three modes in each. A hydride can in fact hop, which may raise it by several decades where the (+1/−1) level is in the gap, while a lower form at −1 would lower it. For H⁺ in crystalline In₂O₃, HSE06's diffusivity at 450 °C was 6 times the measured one, within our bar of 30 times, but its activation energy was 44% (0.21 eV) too high, which misses our bar of 25%. In amorphous InGaZnO₄, HSE06's diffusivity (a geometric mean of eight cells) was off from four measured ones by a factor of 12 (from the logarithms' root mean square), within the bar of 30, being about 12 times too low at 100 °C and 19 times too high at 400. Its activation energy was 54% (0.44 eV) over the slope through those four, which misses the bar of 25%, and the other methods' were 46 to 68% over. The search was widened after the first comparison, in which HSE06 had a factor of 14 and 61%. The four are from one study, by way of a later paper's figure, of films rich in H whose ratio we took to be 1:1:1, and don't lie on one line: deuterium's slope up to 200 °C is 0.89 eV, and H's from 300 °C is 1.29. In crystalline ZnO, where we set no bar as measured slopes disagree, HSE06's diffusivity at 300 °C was about 85 times two measured ones, which traps may lower. Models of films' anneals and transistors' drift that were built on like calculations have missed their tests against measurements."}, {"for": ["In:Ti = 5:1, in cells of 155 atoms, cooled at 30 K/ps"], "about": "Plane-wave PAW DFT, in periodic amorphous cells of 52 to 72 metal atoms that a learned potential quenched and r²SCAN relaxed. r²SCAN found the structures, and the hybrids are single points there. DD-PBE0 has 1/ε∞ of exact exchange, and HISS is a double range-separated hybrid. \"HSE06, relaxed\" is no single point, but has each structure converged again in HSE06. The hybrids ran only at each cell's weightiest sites and saddles, of which there are mostly 10 to 25. The film wasn't annealed about the proton. At −1, H may be H⁻ on metal, or a hydroxyl beside two electrons that metals trap, which in In–Ga–Zn oxides is usually the lower. No search was made for single electrons on one or two Ti ions, which r²SCAN may not hold. The methods share their cells, so they can agree on a difference that is only the cells' scatter, and the margin is only about one standard error of a difference. D is the diffusivity of one defect of charge +1 on a cell's network of hops, and the barrier is that of the lowest way across it. D at the edge is for the Fermi level at the conduction edge, if the proton freely becomes the cell's lowest hydride or, where that was searched, its lowest hydroxyl beside two trapped electrons, which are assumed not to move. It counts H's own three modes in each. A hydride can in fact hop, which may raise it by several decades where the (+1/−1) level is in the gap, while a lower form at −1 would lower it. Nothing that this method gives for defects in this film has been checked against measurements. Against six measured amorphous oxides with Sn or Mg, HSE06's gaps were on average 31% too narrow, and HISS's and DD-PBE0's 12 and 15% off (root mean squares). What follows is of the same method in oxides of In, Ga and Zn alone. For H⁺ in crystalline In₂O₃, HSE06's diffusivity at 450 °C was 6 times the measured one, within our bar of 30 times, but its activation energy was 44% (0.21 eV) too high, which misses our bar of 25%. In amorphous InGaZnO₄, HSE06's diffusivity (a geometric mean of eight cells) was off from four measured ones by a factor of 12 (from the logarithms' root mean square), within the bar of 30, being about 12 times too low at 100 °C and 19 times too high at 400. Its activation energy was 54% (0.44 eV) over the slope through those four, which misses the bar of 25%, and the other methods' were 46 to 68% over. The search was widened after the first comparison, in which HSE06 had a factor of 14 and 61%. The four are from one study, by way of a later paper's figure, of films rich in H whose ratio we took to be 1:1:1, and don't lie on one line: deuterium's slope up to 200 °C is 0.89 eV, and H's from 300 °C is 1.29. In crystalline ZnO, where we set no bar as measured slopes disagree, HSE06's diffusivity at 300 °C was about 85 times two measured ones, which traps may lower. Models of films' anneals and transistors' drift that were built on like calculations have missed their tests against measurements."}, {"for": ["In:W = 5:1, in cells of 165 atoms, cooled at 30 K/ps"], "about": "Plane-wave PAW DFT, in periodic amorphous cells of 52 to 72 metal atoms that a learned potential quenched and r²SCAN relaxed. r²SCAN found the structures, and the hybrids are single points there. DD-PBE0 has 1/ε∞ of exact exchange, and HISS is a double range-separated hybrid. \"HSE06, relaxed\" is no single point, but has each structure converged again in HSE06. The hybrids ran only at each cell's weightiest sites and saddles, of which there are mostly 10 to 25. The film wasn't annealed about the proton. At −1, H may be H⁻ on metal, or a hydroxyl beside two electrons that metals trap, which in In–Ga–Zn oxides is usually the lower. No search was made for single electrons on one or two W ions, which r²SCAN may not hold. The methods share their cells, so they can agree on a difference that is only the cells' scatter, and the margin is only about one standard error of a difference. D is the diffusivity of one defect of charge +1 on a cell's network of hops, and the barrier is that of the lowest way across it. D at the edge is for the Fermi level at the conduction edge, if the proton freely becomes the cell's lowest hydride or, where that was searched, its lowest hydroxyl beside two trapped electrons, which are assumed not to move. It counts H's own three modes in each. A hydride can in fact hop, which may raise it by several decades where the (+1/−1) level is in the gap, while a lower form at −1 would lower it. Nothing that this method gives for defects in this film has been checked against measurements. Against six measured amorphous oxides with Sn or Mg, HSE06's gaps were on average 31% too narrow, and HISS's and DD-PBE0's 12 and 15% off (root mean squares). What follows is of the same method in oxides of In, Ga and Zn alone. For H⁺ in crystalline In₂O₃, HSE06's diffusivity at 450 °C was 6 times the measured one, within our bar of 30 times, but its activation energy was 44% (0.21 eV) too high, which misses our bar of 25%. In amorphous InGaZnO₄, HSE06's diffusivity (a geometric mean of eight cells) was off from four measured ones by a factor of 12 (from the logarithms' root mean square), within the bar of 30, being about 12 times too low at 100 °C and 19 times too high at 400. Its activation energy was 54% (0.44 eV) over the slope through those four, which misses the bar of 25%, and the other methods' were 46 to 68% over. The search was widened after the first comparison, in which HSE06 had a factor of 14 and 61%. The four are from one study, by way of a later paper's figure, of films rich in H whose ratio we took to be 1:1:1, and don't lie on one line: deuterium's slope up to 200 °C is 0.89 eV, and H's from 300 °C is 1.29. In crystalline ZnO, where we set no bar as measured slopes disagree, HSE06's diffusivity at 300 °C was about 85 times two measured ones, which traps may lower. Models of films' anneals and transistors' drift that were built on like calculations have missed their tests against measurements."}], "members": [{"member": "In₂O₃, in cells of 150 atoms, cooled at 30 K/ps", "note": "6 cells have it, and the standard error is about 0.04.", "r²SCAN": 1.33, "HSE06": 1.36, "DD-PBE0": 1.35, "HISS": 1.4, "HSE06, relaxed": 1.35}, {"member": "In:Mg = 5:1, in cells of 145 atoms, cooled at 30 K/ps", "note": "6 cells have it, and the standard error is about 0.09.", "r²SCAN": 1.28, "HSE06": 1.3, "DD-PBE0": 1.31, "HISS": 1.39, "HSE06, relaxed": 1.3}, {"member": "In:Zn = 5:1, in cells of 174 atoms, cooled at 30 K/ps", "note": "7 cells have it, and the standard error is about 0.04. ", "r²SCAN": 1.24, "HSE06": 1.26, "DD-PBE0": 1.26, "HISS": 1.36, "HSE06, relaxed": 1.25}, {"member": "In:Si = 5:1, in cells of 155 atoms, cooled at 30 K/ps", "note": "6 cells have it, and the standard error is about 0.07.", "r²SCAN": 1.36, "HSE06": 1.38, "DD-PBE0": 1.4, "HISS": 1.5, "HSE06, relaxed": 1.38}, {"member": "In:Ge = 5:1, in cells of 155 atoms, cooled at 30 K/ps", "note": "6 cells have it, and the standard error is about 0.07.", "r²SCAN": 1.17, "HSE06": 1.19, "DD-PBE0": 1.2, "HISS": 1.27, "HSE06, relaxed": 1.19}, {"member": "In:Sn = 5:1, in cells of 155 atoms, cooled at 30 K/ps", "note": "6 cells have it, and the standard error is about 0.04.", "r²SCAN": 1.36, "HSE06": 1.41, "DD-PBE0": 1.41, "HISS": 1.56, "HSE06, relaxed": 1.4}, {"member": "In:Ti = 5:1, in cells of 155 atoms, cooled at 30 K/ps", "note": "6 cells have it, and the standard error is about 0.05.", "r²SCAN": 1.34, "HSE06": 1.39, "DD-PBE0": 1.39, "HISS": 1.49, "HSE06, relaxed": 1.39}, {"member": "In:Hf = 5:1, in cells of 155 atoms, cooled at 30 K/ps", "note": "6 cells have it, and the standard error is about 0.06.", "r²SCAN": 1.28, "HSE06": 1.35, "DD-PBE0": 1.35, "HISS": 1.49, "HSE06, relaxed": 1.35}, {"member": "In:W = 5:1, in cells of 165 atoms, cooled at 30 K/ps", "note": "6 cells have it, and the standard error is about 0.09.", "r²SCAN": 1.35, "HSE06": 1.39, "DD-PBE0": 1.4, "HISS": 1.5, "HSE06, relaxed": 1.39}], "agreement": {"margin": 0.13, "all methods": {"on_each_member's_sign": {"agree": 9, "disagree": 0}, "on_each_pair's_order": {"agree": 4, "disagree": 0, "too_close_to_tell": 32}}, "HSE06 against r²SCAN": {"on_each_member's_sign": {"agree": 9, "disagree": 0}, "on_each_pair's_order": {"agree": 5, "disagree": 0, "too_close_to_tell": 31}, "mean_difference": 0.0356, "mean_absolute_difference_as_percent_of_the_mean_size": 2.7, "mean_absolute_difference_in_changes_between_members_as_percent_of_their_mean_size": null}, "DD-PBE0 against r²SCAN": {"on_each_member's_sign": {"agree": 9, "disagree": 0}, "on_each_pair's_order": {"agree": 5, "disagree": 0, "too_close_to_tell": 31}, "mean_difference": 0.04, "mean_absolute_difference_as_percent_of_the_mean_size": 3.1, "mean_absolute_difference_in_changes_between_members_as_percent_of_their_mean_size": null}, "HISS against r²SCAN": {"on_each_member's_sign": {"agree": 9, "disagree": 0}, "on_each_pair's_order": {"agree": 4, "disagree": 0, "too_close_to_tell": 32}, "mean_difference": 0.139, "mean_absolute_difference_as_percent_of_the_mean_size": 10.7, "mean_absolute_difference_in_changes_between_members_as_percent_of_their_mean_size": null}, "HSE06, relaxed against r²SCAN": {"on_each_member's_sign": {"agree": 9, "disagree": 0}, "on_each_pair's_order": {"agree": 5, "disagree": 0, "too_close_to_tell": 31}, "mean_difference": 0.0322, "mean_absolute_difference_as_percent_of_the_mean_size": 2.5, "mean_absolute_difference_in_changes_between_members_as_percent_of_their_mean_size": null}}}, {"quantity": "the mean over cells of the formation energy at charge +1 at the top of the lowest way of hops across a cell, with the Fermi level at the conduction edge, in eV", "methods_and_checks": [{"for": ["In₂O₃, in cells of 150 atoms, cooled at 30 K/ps", "In:Mg = 5:1, in cells of 145 atoms, cooled at 30 K/ps", "In:Si = 5:1, in cells of 155 atoms, cooled at 30 K/ps", "In:Ge = 5:1, in cells of 155 atoms, cooled at 30 K/ps", "In:Sn = 5:1, in cells of 155 atoms, cooled at 30 K/ps", "In:Hf = 5:1, in cells of 155 atoms, cooled at 30 K/ps"], "about": "Plane-wave PAW DFT, in periodic amorphous cells of 52 to 72 metal atoms that a learned potential quenched and r²SCAN relaxed. r²SCAN found the structures, and the hybrids are single points there. DD-PBE0 has 1/ε∞ of exact exchange, and HISS is a double range-separated hybrid. \"HSE06, relaxed\" is no single point, but has each structure converged again in HSE06. The hybrids ran only at each cell's weightiest sites and saddles, of which there are mostly 10 to 25. The film wasn't annealed about the proton. At −1, H may be H⁻ on metal, or a hydroxyl beside two electrons that metals trap, which in In–Ga–Zn oxides is usually the lower. The methods share their cells, so they can agree on a difference that is only the cells' scatter, and the margin is only about one standard error of a difference. A formation energy has the Fermi level at the same method's conduction edge, with the atoms at rest, counts O from ½O₂ and H from ½H₂, and has Kumagai and Oba's correction for a charge's images, as the mean over the cell's converged structures at that charge. The level is the Fermi level at which the lowest forms that were found at the two charges tie, wherever they lie in the cell. It's counted from that edge, so one in the gap is negative. Nothing that this method gives for defects in this film has been checked against measurements. Against six measured amorphous oxides with Sn or Mg, HSE06's gaps were on average 31% too narrow, and HISS's and DD-PBE0's 12 and 15% off (root mean squares). What follows is of the same method in oxides of In, Ga and Zn alone. For H⁺ in crystalline In₂O₃, HSE06's diffusivity at 450 °C was 6 times the measured one, within our bar of 30 times, but its activation energy was 44% (0.21 eV) too high, which misses our bar of 25%. In amorphous InGaZnO₄, HSE06's diffusivity (a geometric mean of eight cells) was off from four measured ones by a factor of 12 (from the logarithms' root mean square), within the bar of 30, being about 12 times too low at 100 °C and 19 times too high at 400. Its activation energy was 54% (0.44 eV) over the slope through those four, which misses the bar of 25%, and the other methods' were 46 to 68% over. The search was widened after the first comparison, in which HSE06 had a factor of 14 and 61%. The four are from one study, by way of a later paper's figure, of films rich in H whose ratio we took to be 1:1:1, and don't lie on one line: deuterium's slope up to 200 °C is 0.89 eV, and H's from 300 °C is 1.29. In crystalline ZnO, where we set no bar as measured slopes disagree, HSE06's diffusivity at 300 °C was about 85 times two measured ones, which traps may lower. Models of films' anneals and transistors' drift that were built on like calculations have missed their tests against measurements."}, {"for": ["In:Zn = 5:1, in cells of 174 atoms, cooled at 30 K/ps"], "about": "Plane-wave PAW DFT, in periodic amorphous cells of about 72 metal atoms that a learned potential quenched and r²SCAN relaxed. r²SCAN found the structures, and the hybrids are single points there. DD-PBE0 has 1/ε∞ of exact exchange, and HISS is a double range-separated hybrid. \"HSE06, relaxed\" is no single point, but has each structure converged again in HSE06. The hybrids ran only at each cell's weightiest sites and saddles, of which there are mostly 10 to 25. The film wasn't annealed about the proton. At −1, H may be H⁻ on metal, or a hydroxyl beside two electrons that metals trap, which in In–Ga–Zn oxides is usually the lower. The methods share their cells, so they can agree on a difference that is only the cells' scatter, and the margin is only about one standard error of a difference. A formation energy has the Fermi level at the same method's conduction edge, with the atoms at rest, counts O from ½O₂ and H from ½H₂, and has Kumagai and Oba's correction for a charge's images, as the mean over the cell's converged structures at that charge. The level is the Fermi level at which the lowest forms that were found at the two charges tie, wherever they lie in the cell. It's counted from that edge, so one in the gap is negative. For H⁺ in crystalline In₂O₃, HSE06's diffusivity at 450 °C was 6 times the measured one, within our bar of 30 times, but its activation energy was 44% (0.21 eV) too high, which misses our bar of 25%. In amorphous InGaZnO₄, HSE06's diffusivity (a geometric mean of eight cells) was off from four measured ones by a factor of 12 (from the logarithms' root mean square), within the bar of 30, being about 12 times too low at 100 °C and 19 times too high at 400. Its activation energy was 54% (0.44 eV) over the slope through those four, which misses the bar of 25%, and the other methods' were 46 to 68% over. The search was widened after the first comparison, in which HSE06 had a factor of 14 and 61%. The four are from one study, by way of a later paper's figure, of films rich in H whose ratio we took to be 1:1:1, and don't lie on one line: deuterium's slope up to 200 °C is 0.89 eV, and H's from 300 °C is 1.29. In crystalline ZnO, where we set no bar as measured slopes disagree, HSE06's diffusivity at 300 °C was about 85 times two measured ones, which traps may lower. Models of films' anneals and transistors' drift that were built on like calculations have missed their tests against measurements."}, {"for": ["In:Ti = 5:1, in cells of 155 atoms, cooled at 30 K/ps"], "about": "Plane-wave PAW DFT, in periodic amorphous cells of 52 to 72 metal atoms that a learned potential quenched and r²SCAN relaxed. r²SCAN found the structures, and the hybrids are single points there. DD-PBE0 has 1/ε∞ of exact exchange, and HISS is a double range-separated hybrid. \"HSE06, relaxed\" is no single point, but has each structure converged again in HSE06. The hybrids ran only at each cell's weightiest sites and saddles, of which there are mostly 10 to 25. The film wasn't annealed about the proton. At −1, H may be H⁻ on metal, or a hydroxyl beside two electrons that metals trap, which in In–Ga–Zn oxides is usually the lower. No search was made for single electrons on one or two Ti ions, which r²SCAN may not hold. The methods share their cells, so they can agree on a difference that is only the cells' scatter, and the margin is only about one standard error of a difference. A formation energy has the Fermi level at the same method's conduction edge, with the atoms at rest, counts O from ½O₂ and H from ½H₂, and has Kumagai and Oba's correction for a charge's images, as the mean over the cell's converged structures at that charge. The level is the Fermi level at which the lowest forms that were found at the two charges tie, wherever they lie in the cell. It's counted from that edge, so one in the gap is negative. Nothing that this method gives for defects in this film has been checked against measurements. Against six measured amorphous oxides with Sn or Mg, HSE06's gaps were on average 31% too narrow, and HISS's and DD-PBE0's 12 and 15% off (root mean squares). What follows is of the same method in oxides of In, Ga and Zn alone. For H⁺ in crystalline In₂O₃, HSE06's diffusivity at 450 °C was 6 times the measured one, within our bar of 30 times, but its activation energy was 44% (0.21 eV) too high, which misses our bar of 25%. In amorphous InGaZnO₄, HSE06's diffusivity (a geometric mean of eight cells) was off from four measured ones by a factor of 12 (from the logarithms' root mean square), within the bar of 30, being about 12 times too low at 100 °C and 19 times too high at 400. Its activation energy was 54% (0.44 eV) over the slope through those four, which misses the bar of 25%, and the other methods' were 46 to 68% over. The search was widened after the first comparison, in which HSE06 had a factor of 14 and 61%. The four are from one study, by way of a later paper's figure, of films rich in H whose ratio we took to be 1:1:1, and don't lie on one line: deuterium's slope up to 200 °C is 0.89 eV, and H's from 300 °C is 1.29. In crystalline ZnO, where we set no bar as measured slopes disagree, HSE06's diffusivity at 300 °C was about 85 times two measured ones, which traps may lower. Models of films' anneals and transistors' drift that were built on like calculations have missed their tests against measurements."}, {"for": ["In:W = 5:1, in cells of 165 atoms, cooled at 30 K/ps"], "about": "Plane-wave PAW DFT, in periodic amorphous cells of 52 to 72 metal atoms that a learned potential quenched and r²SCAN relaxed. r²SCAN found the structures, and the hybrids are single points there. DD-PBE0 has 1/ε∞ of exact exchange, and HISS is a double range-separated hybrid. \"HSE06, relaxed\" is no single point, but has each structure converged again in HSE06. The hybrids ran only at each cell's weightiest sites and saddles, of which there are mostly 10 to 25. The film wasn't annealed about the proton. At −1, H may be H⁻ on metal, or a hydroxyl beside two electrons that metals trap, which in In–Ga–Zn oxides is usually the lower. No search was made for single electrons on one or two W ions, which r²SCAN may not hold. The methods share their cells, so they can agree on a difference that is only the cells' scatter, and the margin is only about one standard error of a difference. A formation energy has the Fermi level at the same method's conduction edge, with the atoms at rest, counts O from ½O₂ and H from ½H₂, and has Kumagai and Oba's correction for a charge's images, as the mean over the cell's converged structures at that charge. The level is the Fermi level at which the lowest forms that were found at the two charges tie, wherever they lie in the cell. It's counted from that edge, so one in the gap is negative. Nothing that this method gives for defects in this film has been checked against measurements. Against six measured amorphous oxides with Sn or Mg, HSE06's gaps were on average 31% too narrow, and HISS's and DD-PBE0's 12 and 15% off (root mean squares). What follows is of the same method in oxides of In, Ga and Zn alone. For H⁺ in crystalline In₂O₃, HSE06's diffusivity at 450 °C was 6 times the measured one, within our bar of 30 times, but its activation energy was 44% (0.21 eV) too high, which misses our bar of 25%. In amorphous InGaZnO₄, HSE06's diffusivity (a geometric mean of eight cells) was off from four measured ones by a factor of 12 (from the logarithms' root mean square), within the bar of 30, being about 12 times too low at 100 °C and 19 times too high at 400. Its activation energy was 54% (0.44 eV) over the slope through those four, which misses the bar of 25%, and the other methods' were 46 to 68% over. The search was widened after the first comparison, in which HSE06 had a factor of 14 and 61%. The four are from one study, by way of a later paper's figure, of films rich in H whose ratio we took to be 1:1:1, and don't lie on one line: deuterium's slope up to 200 °C is 0.89 eV, and H's from 300 °C is 1.29. In crystalline ZnO, where we set no bar as measured slopes disagree, HSE06's diffusivity at 300 °C was about 85 times two measured ones, which traps may lower. Models of films' anneals and transistors' drift that were built on like calculations have missed their tests against measurements."}], "members": [{"member": "In₂O₃, in cells of 150 atoms, cooled at 30 K/ps", "note": "6 cells have it, and the standard error is about 0.03.", "r²SCAN": -0.46, "HSE06": -0.38, "DD-PBE0": -0.12, "HISS": -0.03, "HSE06, relaxed": -0.34}, {"member": "In:Mg = 5:1, in cells of 145 atoms, cooled at 30 K/ps", "note": "6 cells have it, and the standard error is about 0.06.", "r²SCAN": -0.22, "HSE06": -0.15, "DD-PBE0": 0.17, "HISS": 0.2, "HSE06, relaxed": -0.12}, {"member": "In:Zn = 5:1, in cells of 174 atoms, cooled at 30 K/ps", "note": "7 cells have it, and the standard error is about 0.03. ", "HSE06": -0.38, "DD-PBE0": -0.1, "HISS": 0.0, "HSE06, relaxed": -0.35}, {"member": "In:Si = 5:1, in cells of 155 atoms, cooled at 30 K/ps", "note": "6 cells have it, and the standard error is about 0.05.", "r²SCAN": -0.08, "HSE06": 0.04, "DD-PBE0": 0.43, "HISS": 0.44, "HSE06, relaxed": 0.07}, {"member": "In:Ge = 5:1, in cells of 155 atoms, cooled at 30 K/ps", "note": "6 cells have it, and the standard error is about 0.06.", "r²SCAN": -0.38, "HSE06": -0.22, "DD-PBE0": 0.11, "HISS": 0.17, "HSE06, relaxed": -0.19}, {"member": "In:Sn = 5:1, in cells of 155 atoms, cooled at 30 K/ps", "note": "6 cells have it, and the standard error is about 0.03.", "r²SCAN": -0.52, "HSE06": -0.38, "DD-PBE0": -0.1, "HISS": 0.07, "HSE06, relaxed": -0.34}, {"member": "In:Ti = 5:1, in cells of 155 atoms, cooled at 30 K/ps", "note": "6 cells have it, and the standard error is about 0.03.", "r²SCAN": 0.14, "HSE06": 0.25, "DD-PBE0": 0.54, "HISS": 0.6, "HSE06, relaxed": 0.28}, {"member": "In:Hf = 5:1, in cells of 155 atoms, cooled at 30 K/ps", "note": "6 cells have it, and the standard error is about 0.03.", "r²SCAN": 0.13, "HSE06": 0.26, "DD-PBE0": 0.56, "HISS": 0.64, "HSE06, relaxed": 0.3}, {"member": "In:W = 5:1, in cells of 165 atoms, cooled at 30 K/ps", "note": "6 cells have it, and the standard error is about 0.05.", "r²SCAN": 0.3, "HSE06": 0.46, "DD-PBE0": 0.82, "HISS": 0.83, "HSE06, relaxed": 0.5}]}, {"quantity": "the mean over cells of log10 of D, in cm²/s, at 300 °C", "methods_and_checks": [{"for": ["In₂O₃, in cells of 150 atoms, cooled at 30 K/ps", "In:Mg = 5:1, in cells of 145 atoms, cooled at 30 K/ps", "In:Si = 5:1, in cells of 155 atoms, cooled at 30 K/ps", "In:Ge = 5:1, in cells of 155 atoms, cooled at 30 K/ps", "In:Sn = 5:1, in cells of 155 atoms, cooled at 30 K/ps", "In:Hf = 5:1, in cells of 155 atoms, cooled at 30 K/ps"], "about": "Plane-wave PAW DFT, in periodic amorphous cells of 52 to 72 metal atoms that a learned potential quenched and r²SCAN relaxed. r²SCAN found the structures, and the hybrids are single points there. DD-PBE0 has 1/ε∞ of exact exchange, and HISS is a double range-separated hybrid. \"HSE06, relaxed\" is no single point, but has each structure converged again in HSE06. The hybrids ran only at each cell's weightiest sites and saddles, of which there are mostly 10 to 25. The film wasn't annealed about the proton. At −1, H may be H⁻ on metal, or a hydroxyl beside two electrons that metals trap, which in In–Ga–Zn oxides is usually the lower. The methods share their cells, so they can agree on a difference that is only the cells' scatter, and the margin is only about one standard error of a difference. D is the diffusivity of one defect of charge +1 on a cell's network of hops, and the barrier is that of the lowest way across it. D at the edge is for the Fermi level at the conduction edge, if the proton freely becomes the cell's lowest hydride or, where that was searched, its lowest hydroxyl beside two trapped electrons, which are assumed not to move. It counts H's own three modes in each. A hydride can in fact hop, which may raise it by several decades where the (+1/−1) level is in the gap, while a lower form at −1 would lower it. Nothing that this method gives for defects in this film has been checked against measurements. Against six measured amorphous oxides with Sn or Mg, HSE06's gaps were on average 31% too narrow, and HISS's and DD-PBE0's 12 and 15% off (root mean squares). What follows is of the same method in oxides of In, Ga and Zn alone. For H⁺ in crystalline In₂O₃, HSE06's diffusivity at 450 °C was 6 times the measured one, within our bar of 30 times, but its activation energy was 44% (0.21 eV) too high, which misses our bar of 25%. In amorphous InGaZnO₄, HSE06's diffusivity (a geometric mean of eight cells) was off from four measured ones by a factor of 12 (from the logarithms' root mean square), within the bar of 30, being about 12 times too low at 100 °C and 19 times too high at 400. Its activation energy was 54% (0.44 eV) over the slope through those four, which misses the bar of 25%, and the other methods' were 46 to 68% over. The search was widened after the first comparison, in which HSE06 had a factor of 14 and 61%. The four are from one study, by way of a later paper's figure, of films rich in H whose ratio we took to be 1:1:1, and don't lie on one line: deuterium's slope up to 200 °C is 0.89 eV, and H's from 300 °C is 1.29. In crystalline ZnO, where we set no bar as measured slopes disagree, HSE06's diffusivity at 300 °C was about 85 times two measured ones, which traps may lower. Models of films' anneals and transistors' drift that were built on like calculations have missed their tests against measurements."}, {"for": ["In:Zn = 5:1, in cells of 174 atoms, cooled at 30 K/ps"], "about": "Plane-wave PAW DFT, in periodic amorphous cells of about 72 metal atoms that a learned potential quenched and r²SCAN relaxed. r²SCAN found the structures, and the hybrids are single points there. DD-PBE0 has 1/ε∞ of exact exchange, and HISS is a double range-separated hybrid. \"HSE06, relaxed\" is no single point, but has each structure converged again in HSE06. The hybrids ran only at each cell's weightiest sites and saddles, of which there are mostly 10 to 25. The film wasn't annealed about the proton. At −1, H may be H⁻ on metal, or a hydroxyl beside two electrons that metals trap, which in In–Ga–Zn oxides is usually the lower. The methods share their cells, so they can agree on a difference that is only the cells' scatter, and the margin is only about one standard error of a difference. D is the diffusivity of one defect of charge +1 on a cell's network of hops, and the barrier is that of the lowest way across it. D at the edge is for the Fermi level at the conduction edge, if the proton freely becomes the cell's lowest hydride or, where that was searched, its lowest hydroxyl beside two trapped electrons, which are assumed not to move. It counts H's own three modes in each. A hydride can in fact hop, which may raise it by several decades where the (+1/−1) level is in the gap, while a lower form at −1 would lower it. For H⁺ in crystalline In₂O₃, HSE06's diffusivity at 450 °C was 6 times the measured one, within our bar of 30 times, but its activation energy was 44% (0.21 eV) too high, which misses our bar of 25%. In amorphous InGaZnO₄, HSE06's diffusivity (a geometric mean of eight cells) was off from four measured ones by a factor of 12 (from the logarithms' root mean square), within the bar of 30, being about 12 times too low at 100 °C and 19 times too high at 400. Its activation energy was 54% (0.44 eV) over the slope through those four, which misses the bar of 25%, and the other methods' were 46 to 68% over. The search was widened after the first comparison, in which HSE06 had a factor of 14 and 61%. The four are from one study, by way of a later paper's figure, of films rich in H whose ratio we took to be 1:1:1, and don't lie on one line: deuterium's slope up to 200 °C is 0.89 eV, and H's from 300 °C is 1.29. In crystalline ZnO, where we set no bar as measured slopes disagree, HSE06's diffusivity at 300 °C was about 85 times two measured ones, which traps may lower. Models of films' anneals and transistors' drift that were built on like calculations have missed their tests against measurements."}, {"for": ["In:Ti = 5:1, in cells of 155 atoms, cooled at 30 K/ps"], "about": "Plane-wave PAW DFT, in periodic amorphous cells of 52 to 72 metal atoms that a learned potential quenched and r²SCAN relaxed. r²SCAN found the structures, and the hybrids are single points there. DD-PBE0 has 1/ε∞ of exact exchange, and HISS is a double range-separated hybrid. \"HSE06, relaxed\" is no single point, but has each structure converged again in HSE06. The hybrids ran only at each cell's weightiest sites and saddles, of which there are mostly 10 to 25. The film wasn't annealed about the proton. At −1, H may be H⁻ on metal, or a hydroxyl beside two electrons that metals trap, which in In–Ga–Zn oxides is usually the lower. No search was made for single electrons on one or two Ti ions, which r²SCAN may not hold. The methods share their cells, so they can agree on a difference that is only the cells' scatter, and the margin is only about one standard error of a difference. D is the diffusivity of one defect of charge +1 on a cell's network of hops, and the barrier is that of the lowest way across it. D at the edge is for the Fermi level at the conduction edge, if the proton freely becomes the cell's lowest hydride or, where that was searched, its lowest hydroxyl beside two trapped electrons, which are assumed not to move. It counts H's own three modes in each. A hydride can in fact hop, which may raise it by several decades where the (+1/−1) level is in the gap, while a lower form at −1 would lower it. Nothing that this method gives for defects in this film has been checked against measurements. Against six measured amorphous oxides with Sn or Mg, HSE06's gaps were on average 31% too narrow, and HISS's and DD-PBE0's 12 and 15% off (root mean squares). What follows is of the same method in oxides of In, Ga and Zn alone. For H⁺ in crystalline In₂O₃, HSE06's diffusivity at 450 °C was 6 times the measured one, within our bar of 30 times, but its activation energy was 44% (0.21 eV) too high, which misses our bar of 25%. In amorphous InGaZnO₄, HSE06's diffusivity (a geometric mean of eight cells) was off from four measured ones by a factor of 12 (from the logarithms' root mean square), within the bar of 30, being about 12 times too low at 100 °C and 19 times too high at 400. Its activation energy was 54% (0.44 eV) over the slope through those four, which misses the bar of 25%, and the other methods' were 46 to 68% over. The search was widened after the first comparison, in which HSE06 had a factor of 14 and 61%. The four are from one study, by way of a later paper's figure, of films rich in H whose ratio we took to be 1:1:1, and don't lie on one line: deuterium's slope up to 200 °C is 0.89 eV, and H's from 300 °C is 1.29. In crystalline ZnO, where we set no bar as measured slopes disagree, HSE06's diffusivity at 300 °C was about 85 times two measured ones, which traps may lower. Models of films' anneals and transistors' drift that were built on like calculations have missed their tests against measurements."}, {"for": ["In:W = 5:1, in cells of 165 atoms, cooled at 30 K/ps"], "about": "Plane-wave PAW DFT, in periodic amorphous cells of 52 to 72 metal atoms that a learned potential quenched and r²SCAN relaxed. r²SCAN found the structures, and the hybrids are single points there. DD-PBE0 has 1/ε∞ of exact exchange, and HISS is a double range-separated hybrid. \"HSE06, relaxed\" is no single point, but has each structure converged again in HSE06. The hybrids ran only at each cell's weightiest sites and saddles, of which there are mostly 10 to 25. The film wasn't annealed about the proton. At −1, H may be H⁻ on metal, or a hydroxyl beside two electrons that metals trap, which in In–Ga–Zn oxides is usually the lower. No search was made for single electrons on one or two W ions, which r²SCAN may not hold. The methods share their cells, so they can agree on a difference that is only the cells' scatter, and the margin is only about one standard error of a difference. D is the diffusivity of one defect of charge +1 on a cell's network of hops, and the barrier is that of the lowest way across it. D at the edge is for the Fermi level at the conduction edge, if the proton freely becomes the cell's lowest hydride or, where that was searched, its lowest hydroxyl beside two trapped electrons, which are assumed not to move. It counts H's own three modes in each. A hydride can in fact hop, which may raise it by several decades where the (+1/−1) level is in the gap, while a lower form at −1 would lower it. Nothing that this method gives for defects in this film has been checked against measurements. Against six measured amorphous oxides with Sn or Mg, HSE06's gaps were on average 31% too narrow, and HISS's and DD-PBE0's 12 and 15% off (root mean squares). What follows is of the same method in oxides of In, Ga and Zn alone. For H⁺ in crystalline In₂O₃, HSE06's diffusivity at 450 °C was 6 times the measured one, within our bar of 30 times, but its activation energy was 44% (0.21 eV) too high, which misses our bar of 25%. In amorphous InGaZnO₄, HSE06's diffusivity (a geometric mean of eight cells) was off from four measured ones by a factor of 12 (from the logarithms' root mean square), within the bar of 30, being about 12 times too low at 100 °C and 19 times too high at 400. Its activation energy was 54% (0.44 eV) over the slope through those four, which misses the bar of 25%, and the other methods' were 46 to 68% over. The search was widened after the first comparison, in which HSE06 had a factor of 14 and 61%. The four are from one study, by way of a later paper's figure, of films rich in H whose ratio we took to be 1:1:1, and don't lie on one line: deuterium's slope up to 200 °C is 0.89 eV, and H's from 300 °C is 1.29. In crystalline ZnO, where we set no bar as measured slopes disagree, HSE06's diffusivity at 300 °C was about 85 times two measured ones, which traps may lower. Models of films' anneals and transistors' drift that were built on like calculations have missed their tests against measurements."}], "members": [{"member": "In₂O₃, in cells of 150 atoms, cooled at 30 K/ps", "note": "6 cells have it, and the standard error is about 0.4.", "r²SCAN": -12.6, "HSE06": -12.5, "DD-PBE0": -12.5, "HISS": -12.9, "HSE06, relaxed": -12.3}, {"member": "In:Mg = 5:1, in cells of 145 atoms, cooled at 30 K/ps", "note": "6 cells have it, and the standard error is about 0.8.", "r²SCAN": -12.3, "HSE06": -12.4, "DD-PBE0": -12.5, "HISS": -13.1, "HSE06, relaxed": -12.4}, {"member": "In:Zn = 5:1, in cells of 174 atoms, cooled at 30 K/ps", "note": "7 cells have it, and the standard error is about 0.3. ", "r²SCAN": -11.7, "HSE06": -11.7, "DD-PBE0": -11.7, "HISS": -12.3, "HSE06, relaxed": -11.8}, {"member": "In:Si = 5:1, in cells of 155 atoms, cooled at 30 K/ps", "note": "6 cells have it, and the standard error is about 0.6.", "r²SCAN": -12.9, "HSE06": -13.0, "DD-PBE0": -13.0, "HISS": -13.7, "HSE06, relaxed": -13.0}, {"member": "In:Ge = 5:1, in cells of 155 atoms, cooled at 30 K/ps", "note": "6 cells have it, and the standard error is about 0.6.", "r²SCAN": -11.7, "HSE06": -11.5, "DD-PBE0": -11.6, "HISS": -12.0, "HSE06, relaxed": -11.5}, {"member": "In:Sn = 5:1, in cells of 155 atoms, cooled at 30 K/ps", "note": "6 cells have it, and the standard error is about 0.4.", "r²SCAN": -13.1, "HSE06": -13.1, "DD-PBE0": -13.2, "HISS": -13.8, "HSE06, relaxed": -13.0}, {"member": "In:Ti = 5:1, in cells of 155 atoms, cooled at 30 K/ps", "note": "6 cells have it, and the standard error is about 0.4.", "r²SCAN": -12.4, "HSE06": -12.5, "DD-PBE0": -12.5, "HISS": -13.2, "HSE06, relaxed": -12.5}, {"member": "In:Hf = 5:1, in cells of 155 atoms, cooled at 30 K/ps", "note": "6 cells have it, and the standard error is about 0.5.", "r²SCAN": -11.8, "HSE06": -12.1, "DD-PBE0": -12.1, "HISS": -13.1, "HSE06, relaxed": -12.1}, {"member": "In:W = 5:1, in cells of 165 atoms, cooled at 30 K/ps", "note": "6 cells have it, and the standard error is about 0.7.", "r²SCAN": -12.5, "HSE06": -12.7, "DD-PBE0": -12.8, "HISS": -13.6, "HSE06, relaxed": -12.6}], "agreement": {"margin": 1.11, "all methods": {"on_each_member's_sign": {"agree": 9, "disagree": 0}, "on_each_pair's_order": {"agree": 4, "disagree": 0, "too_close_to_tell": 32}}, "HSE06 against r²SCAN": {"on_each_member's_sign": {"agree": 9, "disagree": 0}, "on_each_pair's_order": {"agree": 4, "disagree": 0, "too_close_to_tell": 32}, "mean_difference": -0.0556, "mean_absolute_difference_as_percent_of_the_mean_size": 1.0, "mean_absolute_difference_in_changes_between_members_as_percent_of_their_mean_size": null}, "DD-PBE0 against r²SCAN": {"on_each_member's_sign": {"agree": 9, "disagree": 0}, "on_each_pair's_order": {"agree": 4, "disagree": 0, "too_close_to_tell": 32}, "mean_difference": -0.1, "mean_absolute_difference_as_percent_of_the_mean_size": 1.2, "mean_absolute_difference_in_changes_between_members_as_percent_of_their_mean_size": null}, "HISS against r²SCAN": {"on_each_member's_sign": {"agree": 9, "disagree": 0}, "on_each_pair's_order": {"agree": 4, "disagree": 0, "too_close_to_tell": 32}, "mean_difference": -0.744, "mean_absolute_difference_as_percent_of_the_mean_size": 6.0, "mean_absolute_difference_in_changes_between_members_as_percent_of_their_mean_size": null}, "HSE06, relaxed against r²SCAN": {"on_each_member's_sign": {"agree": 9, "disagree": 0}, "on_each_pair's_order": {"agree": 4, "disagree": 0, "too_close_to_tell": 32}, "mean_difference": -0.0222, "mean_absolute_difference_as_percent_of_the_mean_size": 1.3, "mean_absolute_difference_in_changes_between_members_as_percent_of_their_mean_size": null}}}, {"quantity": "the mean over cells of log10 of D at the edge, in cm²/s, at 300 °C", "methods_and_checks": [{"for": ["In₂O₃, in cells of 150 atoms, cooled at 30 K/ps", "In:Mg = 5:1, in cells of 145 atoms, cooled at 30 K/ps", "In:Si = 5:1, in cells of 155 atoms, cooled at 30 K/ps", "In:Ge = 5:1, in cells of 155 atoms, cooled at 30 K/ps", "In:Sn = 5:1, in cells of 155 atoms, cooled at 30 K/ps", "In:Hf = 5:1, in cells of 155 atoms, cooled at 30 K/ps"], "about": "Plane-wave PAW DFT, in periodic amorphous cells of 52 to 72 metal atoms that a learned potential quenched and r²SCAN relaxed. r²SCAN found the structures, and the hybrids are single points there. DD-PBE0 has 1/ε∞ of exact exchange, and HISS is a double range-separated hybrid. \"HSE06, relaxed\" is no single point, but has each structure converged again in HSE06. The hybrids ran only at each cell's weightiest sites and saddles, of which there are mostly 10 to 25. The film wasn't annealed about the proton. At −1, H may be H⁻ on metal, or a hydroxyl beside two electrons that metals trap, which in In–Ga–Zn oxides is usually the lower. The methods share their cells, so they can agree on a difference that is only the cells' scatter, and the margin is only about one standard error of a difference. D is the diffusivity of one defect of charge +1 on a cell's network of hops, and the barrier is that of the lowest way across it. D at the edge is for the Fermi level at the conduction edge, if the proton freely becomes the cell's lowest hydride or, where that was searched, its lowest hydroxyl beside two trapped electrons, which are assumed not to move. It counts H's own three modes in each. A hydride can in fact hop, which may raise it by several decades where the (+1/−1) level is in the gap, while a lower form at −1 would lower it. Nothing that this method gives for defects in this film has been checked against measurements. Against six measured amorphous oxides with Sn or Mg, HSE06's gaps were on average 31% too narrow, and HISS's and DD-PBE0's 12 and 15% off (root mean squares). What follows is of the same method in oxides of In, Ga and Zn alone. For H⁺ in crystalline In₂O₃, HSE06's diffusivity at 450 °C was 6 times the measured one, within our bar of 30 times, but its activation energy was 44% (0.21 eV) too high, which misses our bar of 25%. In amorphous InGaZnO₄, HSE06's diffusivity (a geometric mean of eight cells) was off from four measured ones by a factor of 12 (from the logarithms' root mean square), within the bar of 30, being about 12 times too low at 100 °C and 19 times too high at 400. Its activation energy was 54% (0.44 eV) over the slope through those four, which misses the bar of 25%, and the other methods' were 46 to 68% over. The search was widened after the first comparison, in which HSE06 had a factor of 14 and 61%. The four are from one study, by way of a later paper's figure, of films rich in H whose ratio we took to be 1:1:1, and don't lie on one line: deuterium's slope up to 200 °C is 0.89 eV, and H's from 300 °C is 1.29. In crystalline ZnO, where we set no bar as measured slopes disagree, HSE06's diffusivity at 300 °C was about 85 times two measured ones, which traps may lower. Models of films' anneals and transistors' drift that were built on like calculations have missed their tests against measurements."}, {"for": ["In:Zn = 5:1, in cells of 174 atoms, cooled at 30 K/ps"], "about": "Plane-wave PAW DFT, in periodic amorphous cells of about 72 metal atoms that a learned potential quenched and r²SCAN relaxed. r²SCAN found the structures, and the hybrids are single points there. DD-PBE0 has 1/ε∞ of exact exchange, and HISS is a double range-separated hybrid. \"HSE06, relaxed\" is no single point, but has each structure converged again in HSE06. The hybrids ran only at each cell's weightiest sites and saddles, of which there are mostly 10 to 25. The film wasn't annealed about the proton. At −1, H may be H⁻ on metal, or a hydroxyl beside two electrons that metals trap, which in In–Ga–Zn oxides is usually the lower. The methods share their cells, so they can agree on a difference that is only the cells' scatter, and the margin is only about one standard error of a difference. D is the diffusivity of one defect of charge +1 on a cell's network of hops, and the barrier is that of the lowest way across it. D at the edge is for the Fermi level at the conduction edge, if the proton freely becomes the cell's lowest hydride or, where that was searched, its lowest hydroxyl beside two trapped electrons, which are assumed not to move. It counts H's own three modes in each. A hydride can in fact hop, which may raise it by several decades where the (+1/−1) level is in the gap, while a lower form at −1 would lower it. For H⁺ in crystalline In₂O₃, HSE06's diffusivity at 450 °C was 6 times the measured one, within our bar of 30 times, but its activation energy was 44% (0.21 eV) too high, which misses our bar of 25%. In amorphous InGaZnO₄, HSE06's diffusivity (a geometric mean of eight cells) was off from four measured ones by a factor of 12 (from the logarithms' root mean square), within the bar of 30, being about 12 times too low at 100 °C and 19 times too high at 400. Its activation energy was 54% (0.44 eV) over the slope through those four, which misses the bar of 25%, and the other methods' were 46 to 68% over. The search was widened after the first comparison, in which HSE06 had a factor of 14 and 61%. The four are from one study, by way of a later paper's figure, of films rich in H whose ratio we took to be 1:1:1, and don't lie on one line: deuterium's slope up to 200 °C is 0.89 eV, and H's from 300 °C is 1.29. In crystalline ZnO, where we set no bar as measured slopes disagree, HSE06's diffusivity at 300 °C was about 85 times two measured ones, which traps may lower. Models of films' anneals and transistors' drift that were built on like calculations have missed their tests against measurements."}, {"for": ["In:Ti = 5:1, in cells of 155 atoms, cooled at 30 K/ps"], "about": "Plane-wave PAW DFT, in periodic amorphous cells of 52 to 72 metal atoms that a learned potential quenched and r²SCAN relaxed. r²SCAN found the structures, and the hybrids are single points there. DD-PBE0 has 1/ε∞ of exact exchange, and HISS is a double range-separated hybrid. \"HSE06, relaxed\" is no single point, but has each structure converged again in HSE06. The hybrids ran only at each cell's weightiest sites and saddles, of which there are mostly 10 to 25. The film wasn't annealed about the proton. At −1, H may be H⁻ on metal, or a hydroxyl beside two electrons that metals trap, which in In–Ga–Zn oxides is usually the lower. No search was made for single electrons on one or two Ti ions, which r²SCAN may not hold. The methods share their cells, so they can agree on a difference that is only the cells' scatter, and the margin is only about one standard error of a difference. D is the diffusivity of one defect of charge +1 on a cell's network of hops, and the barrier is that of the lowest way across it. D at the edge is for the Fermi level at the conduction edge, if the proton freely becomes the cell's lowest hydride or, where that was searched, its lowest hydroxyl beside two trapped electrons, which are assumed not to move. It counts H's own three modes in each. A hydride can in fact hop, which may raise it by several decades where the (+1/−1) level is in the gap, while a lower form at −1 would lower it. Nothing that this method gives for defects in this film has been checked against measurements. Against six measured amorphous oxides with Sn or Mg, HSE06's gaps were on average 31% too narrow, and HISS's and DD-PBE0's 12 and 15% off (root mean squares). What follows is of the same method in oxides of In, Ga and Zn alone. For H⁺ in crystalline In₂O₃, HSE06's diffusivity at 450 °C was 6 times the measured one, within our bar of 30 times, but its activation energy was 44% (0.21 eV) too high, which misses our bar of 25%. In amorphous InGaZnO₄, HSE06's diffusivity (a geometric mean of eight cells) was off from four measured ones by a factor of 12 (from the logarithms' root mean square), within the bar of 30, being about 12 times too low at 100 °C and 19 times too high at 400. Its activation energy was 54% (0.44 eV) over the slope through those four, which misses the bar of 25%, and the other methods' were 46 to 68% over. The search was widened after the first comparison, in which HSE06 had a factor of 14 and 61%. The four are from one study, by way of a later paper's figure, of films rich in H whose ratio we took to be 1:1:1, and don't lie on one line: deuterium's slope up to 200 °C is 0.89 eV, and H's from 300 °C is 1.29. In crystalline ZnO, where we set no bar as measured slopes disagree, HSE06's diffusivity at 300 °C was about 85 times two measured ones, which traps may lower. Models of films' anneals and transistors' drift that were built on like calculations have missed their tests against measurements."}, {"for": ["In:W = 5:1, in cells of 165 atoms, cooled at 30 K/ps"], "about": "Plane-wave PAW DFT, in periodic amorphous cells of 52 to 72 metal atoms that a learned potential quenched and r²SCAN relaxed. r²SCAN found the structures, and the hybrids are single points there. DD-PBE0 has 1/ε∞ of exact exchange, and HISS is a double range-separated hybrid. \"HSE06, relaxed\" is no single point, but has each structure converged again in HSE06. The hybrids ran only at each cell's weightiest sites and saddles, of which there are mostly 10 to 25. The film wasn't annealed about the proton. At −1, H may be H⁻ on metal, or a hydroxyl beside two electrons that metals trap, which in In–Ga–Zn oxides is usually the lower. No search was made for single electrons on one or two W ions, which r²SCAN may not hold. The methods share their cells, so they can agree on a difference that is only the cells' scatter, and the margin is only about one standard error of a difference. D is the diffusivity of one defect of charge +1 on a cell's network of hops, and the barrier is that of the lowest way across it. D at the edge is for the Fermi level at the conduction edge, if the proton freely becomes the cell's lowest hydride or, where that was searched, its lowest hydroxyl beside two trapped electrons, which are assumed not to move. It counts H's own three modes in each. A hydride can in fact hop, which may raise it by several decades where the (+1/−1) level is in the gap, while a lower form at −1 would lower it. Nothing that this method gives for defects in this film has been checked against measurements. Against six measured amorphous oxides with Sn or Mg, HSE06's gaps were on average 31% too narrow, and HISS's and DD-PBE0's 12 and 15% off (root mean squares). What follows is of the same method in oxides of In, Ga and Zn alone. For H⁺ in crystalline In₂O₃, HSE06's diffusivity at 450 °C was 6 times the measured one, within our bar of 30 times, but its activation energy was 44% (0.21 eV) too high, which misses our bar of 25%. In amorphous InGaZnO₄, HSE06's diffusivity (a geometric mean of eight cells) was off from four measured ones by a factor of 12 (from the logarithms' root mean square), within the bar of 30, being about 12 times too low at 100 °C and 19 times too high at 400. Its activation energy was 54% (0.44 eV) over the slope through those four, which misses the bar of 25%, and the other methods' were 46 to 68% over. The search was widened after the first comparison, in which HSE06 had a factor of 14 and 61%. The four are from one study, by way of a later paper's figure, of films rich in H whose ratio we took to be 1:1:1, and don't lie on one line: deuterium's slope up to 200 °C is 0.89 eV, and H's from 300 °C is 1.29. In crystalline ZnO, where we set no bar as measured slopes disagree, HSE06's diffusivity at 300 °C was about 85 times two measured ones, which traps may lower. Models of films' anneals and transistors' drift that were built on like calculations have missed their tests against measurements."}], "members": [{"member": "In₂O₃, in cells of 150 atoms, cooled at 30 K/ps", "note": "6 cells have it, and the standard error is about 0.4.", "r²SCAN": -12.6, "HSE06": -12.5, "DD-PBE0": -12.5, "HISS": -12.9, "HSE06, relaxed": -12.3}, {"member": "In:Mg = 5:1, in cells of 145 atoms, cooled at 30 K/ps", "note": "6 cells have it, and the standard error is about 0.8.", "r²SCAN": -12.3, "HSE06": -12.4, "DD-PBE0": -12.5, "HISS": -13.1, "HSE06, relaxed": -12.4}, {"member": "In:Zn = 5:1, in cells of 174 atoms, cooled at 30 K/ps", "note": "7 cells have it, and the standard error is about 0.3. ", "r²SCAN": -11.7, "HSE06": -11.7, "DD-PBE0": -11.7, "HISS": -12.3, "HSE06, relaxed": -11.8}, {"member": "In:Si = 5:1, in cells of 155 atoms, cooled at 30 K/ps", "note": "6 cells have it, and the standard error is about 0.6.", "r²SCAN": -12.9, "HSE06": -13.0, "DD-PBE0": -13.0, "HISS": -13.7, "HSE06, relaxed": -13.0}, {"member": "In:Ge = 5:1, in cells of 155 atoms, cooled at 30 K/ps", "note": "6 cells have it, and the standard error is about 0.6.", "r²SCAN": -11.7, "HSE06": -11.5, "DD-PBE0": -11.6, "HISS": -12.0, "HSE06, relaxed": -11.5}, {"member": "In:Sn = 5:1, in cells of 155 atoms, cooled at 30 K/ps", "note": "6 cells have it, and the standard error is about 0.4.", "r²SCAN": -13.1, "HSE06": -13.1, "DD-PBE0": -13.2, "HISS": -13.8, "HSE06, relaxed": -13.0}, {"member": "In:Ti = 5:1, in cells of 155 atoms, cooled at 30 K/ps", "note": "6 cells have it, and the standard error is about 0.4.", "r²SCAN": -12.4, "HSE06": -12.5, "DD-PBE0": -12.5, "HISS": -13.2, "HSE06, relaxed": -12.5}, {"member": "In:Hf = 5:1, in cells of 155 atoms, cooled at 30 K/ps", "note": "6 cells have it, and the standard error is about 0.6.", "r²SCAN": -11.8, "HSE06": -12.1, "DD-PBE0": -12.4, "HISS": -13.1, "HSE06, relaxed": -12.1}, {"member": "In:W = 5:1, in cells of 165 atoms, cooled at 30 K/ps", "note": "6 cells have it, and the standard error is about 0.7.", "r²SCAN": -12.5, "HSE06": -12.7, "DD-PBE0": -14.3, "HISS": -14.2, "HSE06, relaxed": -12.6}], "agreement": {"margin": 1.11, "all methods": {"on_each_member's_sign": {"agree": 9, "disagree": 0}, "on_each_pair's_order": {"agree": 4, "disagree": 0, "too_close_to_tell": 32}}, "HSE06 against r²SCAN": {"on_each_member's_sign": {"agree": 9, "disagree": 0}, "on_each_pair's_order": {"agree": 4, "disagree": 0, "too_close_to_tell": 32}, "mean_difference": -0.0556, "mean_absolute_difference_as_percent_of_the_mean_size": 1.0, "mean_absolute_difference_in_changes_between_members_as_percent_of_their_mean_size": null}, "DD-PBE0 against r²SCAN": {"on_each_member's_sign": {"agree": 9, "disagree": 0}, "on_each_pair's_order": {"agree": 4, "disagree": 0, "too_close_to_tell": 32}, "mean_difference": -0.3, "mean_absolute_difference_as_percent_of_the_mean_size": 2.8, "mean_absolute_difference_in_changes_between_members_as_percent_of_their_mean_size": null}, "HISS against r²SCAN": {"on_each_member's_sign": {"agree": 9, "disagree": 0}, "on_each_pair's_order": {"agree": 4, "disagree": 0, "too_close_to_tell": 32}, "mean_difference": -0.811, "mean_absolute_difference_as_percent_of_the_mean_size": 6.6, "mean_absolute_difference_in_changes_between_members_as_percent_of_their_mean_size": null}, "HSE06, relaxed against r²SCAN": {"on_each_member's_sign": {"agree": 9, "disagree": 0}, "on_each_pair's_order": {"agree": 4, "disagree": 0, "too_close_to_tell": 32}, "mean_difference": -0.0222, "mean_absolute_difference_as_percent_of_the_mean_size": 1.3, "mean_absolute_difference_in_changes_between_members_as_percent_of_their_mean_size": null}}}]}